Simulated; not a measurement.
{"material": "Pd in Rh at 450 K", "family": "solutes at the grain boundaries of liners, plugs and other chip metals", "design": {"metal": "Rh", "solute": "Pd", "kelvin": 450}, "subject": "A solute's segregation to high-angle grain boundaries of a metal", "method": "The DFT code: r²SCAN with PAW at 420 eV and Gaussian smearing of 0.2 eV, extrapolated to none, with spin where the host is Co, and a starting spin on solutes that may keep one. One solute lies in a crystal of 96 to 128 atoms, or at one of three high-angle boundaries in a periodic bicrystal of 80 to 112. The learned potential PET-OMat (or PET-MAD, for Ti, and for O and F in Co, Mo and W) picks up to four sites at each, and DFT relaxes them. The boundaries' widths, the harmonic vibrations and the thermal expansion come from such a potential. White and Coghlan's isotherm combines the sites. Each energy is corrected, from DFT's stress, for the strain that the cell would release if the grain could swell or the boundary widen. The boundary's stiffness is the potential's.", "check_against_measurements": {"summary": "No usable free energy of one solute was found measured in any of these metals, so the checks are on others. On fourteen pairs in Cu, Ni, Al, Pt and Nb, the change between two solutes was 0.28 eV off, against 0.46 for predicting no change, and on ten in Fe it was 0.55 against 0.35, mostly since P and S were 1.1 and 0.7 eV too strong, with nearly every large change in the right direction. The measured values were about 0.6 of ours, so the error grows with the strength. Four pairs in hcp metals were checked, which is too few for a verdict. Ca and Y in Mg (−0.37 and −0.25 eV) were near the −0.32 and −0.27 that we derived from single boundaries' profiles (Mouhib 2024, whose own value from the peak is about −0.16, and Robson 2016). Co and Cr in Zr were too strong by 1.2 and 0.5 eV, against tracer diffusion's −0.07 and 0 (Corvalán Moya 2007), and the cause is unchecked. In an as-grown Ru film, which needn't be at equilibrium, one impurity that segregates in our calculation wasn't enriched at the boundaries (Wang and co-workers). Nothing checks the deepest site or the added volume, and the clean boundaries' energies, which the reports print, failed a check against hot metals, by threefold in W and Mo.", "properties": {"free energy of segregation to the boundaries": {"bar": "unchecked", "least_change_taken_as_resolved": "0.7 eV"}}, "failed": {"a clean boundary's energy": "an error in a change of 0.60 in the logarithm, against a bar of 0.30 and 0.50 for predicting no change"}}, "limits": "Three ordered boundaries stand for a polycrystal's. The sites fill independently, so solutes neither attract nor repel one another, beyond their own images 5 to 10 Å away. Whether the solute would dissolve or precipitate isn't tested. A site is set aside if the boundary rebuilds around it and stays so without the solute. In the small cell one grain can slide about 1 Å towards a solute. Such sites are kept, and their number is rough. A solute with no preference comes out near −0.05 eV, since the sites that are counted can make several monolayers. The boundaries in Ti, hcp Co and Au include twins or other boundaries of low energy, since some that are more general rebuild in the potential. r²SCAN in the DFT code gives hcp Co a fault of −75 mJ/m², against a measured 27 (Korner 1983), and magnetises Pd, which is held nonmagnetic here. The causes are unchecked. A solute with spin starts from one state in each cell, and no lower one is sought. In test cells of non-magnetic metals, of which only Cu's had a grain boundary, other starts lowered none by more than 0.13 eV, except Co in Au (0.7 eV). At the twist boundaries of Ti and hcp Co, the k-mesh lacks some of the cell's symmetry along its long axis, which the DFT code may warn of. The effect wasn't measured.", "values": [{"property": "volume that one dissolved atom adds", "value": 1.139, "unit": "Å³"}, {"property": "free energy of segregation to the boundaries", "value": -0.259, "unit": "eV"}, {"property": "segregation energy at the deepest site that was calculated", "value": -0.415, "unit": "eV"}], "free_energy_of_segregation_eV_by_kelvin": {"400": -0.259, "500": -0.259, "600": -0.259, "700": -0.26, "800": -0.262, "900": -0.265}, "report": "Rh is fcc here, with a = 3.800 Å and a bulk modulus of 282 GPa.\nIn the grain, Pd (in place of one Rh, 12 neighbours at 2.71 Å and the next at 3.79) changes the volume by +1.14 Å³, or +8% of one Rh atom's. The learned potential PET-OMat relaxed that cell, and r²SCAN's forces on it were too small to ask for a further step.\nThe energy to move one Pd from the grain to each site, without vibrations, so that a negative one attracts it. The learned potential PET-OMat picked and first relaxed these sites, and r²SCAN in the DFT code relaxed them further wherever its forces asked for that. A site's number names a place in that clean boundary, and is the same for every solute in this metal. Its count can take in other sites that are nearly alike.\n  Σ5(210) tilt, clean 1.48 J/m² at 0 K:\n    -0.42 eV, counted as 6.2 sites/nm² (in place of one Rh, 0.0 Å from site 2, 12 neighbours at 2.79–2.87 Å and the next at 3.80)\n    -0.19 eV, counted as 12.4 sites/nm² (in place of one Rh, 0.1 Å from site 3, 11 neighbours at 2.64–2.81 Å and the next at 3.60)\n    -0.04 eV, counted as 12.4 sites/nm² (in place of one Rh, 0.1 Å from site 1, with like sites only 2.37 Å apart, 10 neighbours at 2.40–2.87 Å and the next at 3.68)\n  Σ9(221) tilt, clean 1.19 J/m² at 0 K:\n    -0.17 eV, counted as 9.2 sites/nm² (in place of one Rh, 0.0 Å from site 3, with like sites only 2.69 Å apart, 12 neighbours at 2.66–3.21 Å and the next at 3.70)\n    -0.14 eV, counted as 9.2 sites/nm² (in place of one Rh, 0.0 Å from site 2, with like sites only 2.69 Å apart, 10 neighbours at 2.51–2.75 Å and the next at 3.24)\n    -0.09 eV, counted as 9.2 sites/nm² (in place of one Rh, 0.0 Å from site 4, with like sites only 2.69 Å apart, 11 neighbours at 2.65–2.75 Å and the next at 3.71)\n  Σ5(100) twist, clean 1.22 J/m² at 0 K:\n    -0.37 eV, counted as 5.5 sites/nm² (in place of one Rh, 0.0 Å from site 2, 12 neighbours at 2.75–2.83 Å and the next at 3.79)\n    -0.14 eV, counted as 22.2 sites/nm² (in place of one Rh, 0.1 Å from site 1, with like sites only 2.46 Å apart, 10 neighbours at 2.49–2.77 Å and the next at 3.35)\n    +0.02 eV, counted as 2.8 sites/nm² (in place of one Rh, 0.0 Å from site 4, 12 neighbours at 2.70–2.71 Å and the next at 3.80)\nTo the three boundaries together, at 450 K and a quarter of a monolayer, the free energy of segregation is -0.26 eV. It would be -0.26 without the vibrations and thermal expansion, which are the learned potential's, on the structures that it relaxed.", "cells": [{"cell": "clean grain", "k_mesh": [6, 6, 6], "energy_eV": -692849.3279165209, "stress_GPa": [[-0.2297, 0.0, -0.0], [0.0, -0.2297, 0.0], [-0.0, 0.0, -0.2297]], "total_site_moment_bohr_magnetons": 0.0, "start_made_by": "the ideal lattice", "start_angstrom": {"symbols": ["Rh", "Rh", "Rh", "Rh", "Rh", "Rh", "Rh", "Rh", "Rh", "Rh", "Rh", "Rh", "Rh", "Rh", "Rh", "Rh", "Rh", "Rh", "Rh", "Rh", "Rh", "Rh", "Rh", "Rh", "Rh", "Rh", "Rh", "Rh", "Rh", "Rh", "Rh", "Rh", "Rh", "Rh", "Rh", "Rh", "Rh", "Rh", "Rh", "Rh", "Rh", "Rh", "Rh", "Rh", "Rh", "Rh", "Rh", "Rh", "Rh", "Rh", "Rh", "Rh", "Rh", "Rh", "Rh", "Rh", "Rh", "Rh", "Rh", "Rh", "Rh", "Rh", "Rh", "Rh", "Rh", "Rh", "Rh", "Rh", "Rh", "Rh", "Rh", "Rh", "Rh", "Rh", "Rh", "Rh", "Rh", "Rh", "Rh", "Rh", "Rh", "Rh", "Rh", "Rh", "Rh", "Rh", "Rh", "Rh", "Rh", "Rh", "Rh", "Rh", "Rh", "Rh", "Rh", "Rh", "Rh", "Rh", "Rh", "Rh", "Rh", "Rh", "Rh", "Rh", "Rh", "Rh", "Rh", "Rh"], "cell": [[11.3991, 0.0, 0.0], [0.0, 11.3991, 0.0], [0.0, 0.0, 11.3991]], "positions": [[0.0, 0.0, 0.0], [0.0, 1.89985, 1.89985], [1.89985, 0.0, 1.89985], [1.89985, 1.89985, 0.0], [0.0, 0.0, 3.7997], [0.0, 1.89985, 5.69955], [1.89985, 0.0, 5.69955], [1.89985, 1.89985, 3.7997], [0.0, 0.0, 7.5994], [0.0, 1.89985, 9.49925], [1.89985, 0.0, 9.49925], [1.89985, 1.89985, 7.5994], [0.0, 3.7997, 0.0], [0.0, 5.69955, 1.89985], [1.89985, 3.7997, 1.89985], [1.89985, 5.69955, 0.0], [0.0, 3.7997, 3.7997], [0.0, 5.69955, 5.69955], [1.89985, 3.7997, 5.69955], [1.89985, 5.69955, 3.7997], [0.0, 3.7997, 7.5994], [0.0, 5.69955, 9.49925], [1.89985, 3.7997, 9.49925], [1.89985, 5.69955, 7.5994], [0.0, 7.5994, 0.0], [0.0, 9.49925, 1.89985], [1.89985, 7.5994, 1.89985], [1.89985, 9.49925, 0.0], [0.0, 7.5994, 3.7997], [0.0, 9.49925, 5.69955], [1.89985, 7.5994, 5.69955], [1.89985, 9.49925, 3.7997], [0.0, 7.5994, 7.5994], [0.0, 9.49925, 9.49925], [1.89985, 7.5994, 9.49925], [1.89985, 9.49925, 7.5994], [3.7997, 0.0, 0.0], [3.7997, 1.89985, 1.89985], [5.69955, 0.0, 1.89985], [5.69955, 1.89985, 0.0], [3.7997, 0.0, 3.7997], [3.7997, 1.89985, 5.69955], [5.69955, 0.0, 5.69955], [5.69955, 1.89985, 3.7997], [3.7997, 0.0, 7.5994], [3.7997, 1.89985, 9.49925], [5.69955, 0.0, 9.49925], [5.69955, 1.89985, 7.5994], [3.7997, 3.7997, 0.0], [3.7997, 5.69955, 1.89985], [5.69955, 3.7997, 1.89985], [5.69955, 5.69955, 0.0], [3.7997, 3.7997, 3.7997], [3.7997, 5.69955, 5.69955], [5.69955, 3.7997, 5.69955], [5.69955, 5.69955, 3.7997], [3.7997, 3.7997, 7.5994], [3.7997, 5.69955, 9.49925], [5.69955, 3.7997, 9.49925], [5.69955, 5.69955, 7.5994], [3.7997, 7.5994, 0.0], [3.7997, 9.49925, 1.89985], [5.69955, 7.5994, 1.89985], [5.69955, 9.49925, 0.0], [3.7997, 7.5994, 3.7997], [3.7997, 9.49925, 5.69955], [5.69955, 7.5994, 5.69955], [5.69955, 9.49925, 3.7997], [3.7997, 7.5994, 7.5994], [3.7997, 9.49925, 9.49925], [5.69955, 7.5994, 9.49925], [5.69955, 9.49925, 7.5994], [7.5994, 0.0, 0.0], [7.5994, 1.89985, 1.89985], [9.49925, 0.0, 1.89985], [9.49925, 1.89985, 0.0], [7.5994, 0.0, 3.7997], [7.5994, 1.89985, 5.69955], [9.49925, 0.0, 5.69955], [9.49925, 1.89985, 3.7997], [7.5994, 0.0, 7.5994], [7.5994, 1.89985, 9.49925], [9.49925, 0.0, 9.49925], [9.49925, 1.89985, 7.5994], [7.5994, 3.7997, 0.0], [7.5994, 5.69955, 1.89985], [9.49925, 3.7997, 1.89985], [9.49925, 5.69955, 0.0], [7.5994, 3.7997, 3.7997], [7.5994, 5.69955, 5.69955], [9.49925, 3.7997, 5.69955], [9.49925, 5.69955, 3.7997], [7.5994, 3.7997, 7.5994], [7.5994, 5.69955, 9.49925], [9.49925, 3.7997, 9.49925], [9.49925, 5.69955, 7.5994], [7.5994, 7.5994, 0.0], [7.5994, 9.49925, 1.89985], [9.49925, 7.5994, 1.89985], [9.49925, 9.49925, 0.0], [7.5994, 7.5994, 3.7997], [7.5994, 9.49925, 5.69955], [9.49925, 7.5994, 5.69955], [9.49925, 9.49925, 3.7997], [7.5994, 7.5994, 7.5994], [7.5994, 9.49925, 9.49925], [9.49925, 7.5994, 9.49925], [9.49925, 9.49925, 7.5994]]}, "relaxed_by_dft_angstrom": {"symbols": ["Rh", "Rh", "Rh", "Rh", "Rh", "Rh", "Rh", "Rh", "Rh", "Rh", "Rh", "Rh", "Rh", "Rh", "Rh", "Rh", "Rh", "Rh", "Rh", "Rh", "Rh", "Rh", "Rh", "Rh", "Rh", "Rh", "Rh", "Rh", "Rh", "Rh", "Rh", "Rh", "Rh", "Rh", "Rh", "Rh", "Rh", "Rh", "Rh", "Rh", "Rh", "Rh", "Rh", "Rh", "Rh", "Rh", "Rh", "Rh", "Rh", "Rh", "Rh", "Rh", "Rh", "Rh", "Rh", "Rh", "Rh", "Rh", "Rh", "Rh", "Rh", "Rh", "Rh", "Rh", "Rh", "Rh", "Rh", "Rh", "Rh", "Rh", "Rh", "Rh", "Rh", "Rh", "Rh", "Rh", "Rh", "Rh", "Rh", "Rh", "Rh", "Rh", "Rh", "Rh", "Rh", "Rh", "Rh", "Rh", "Rh", "Rh", "Rh", "Rh", "Rh", "Rh", "Rh", "Rh", "Rh", "Rh", "Rh", "Rh", "Rh", "Rh", "Rh", "Rh", "Rh", "Rh", "Rh", "Rh"], "cell": [[11.3991, 0.0, 0.0], [0.0, 11.3991, 0.0], [0.0, 0.0, 11.3991]], "positions": [[-0.0, -0.0, -0.0], [-0.0, 1.89985, 1.89985], [1.89985, -0.0, 1.89985], [1.89985, 1.89985, -0.0], [-0.0, -0.0, 3.7997], [-0.0, 1.89985, 5.69955], [1.89985, -0.0, 5.69955], [1.89985, 1.89985, 3.7997], [-0.0, -0.0, 7.5994], [-0.0, 1.89985, 9.49925], [1.89985, -0.0, 9.49925], [1.89985, 1.89985, 7.5994], [-0.0, 3.7997, -0.0], [-0.0, 5.69955, 1.89985], [1.89985, 3.7997, 1.89985], [1.89985, 5.69955, -0.0], [-0.0, 3.7997, 3.7997], [-0.0, 5.69955, 5.69955], [1.89985, 3.7997, 5.69955], [1.89985, 5.69955, 3.7997], [-0.0, 3.7997, 7.5994], [-0.0, 5.69955, 9.49925], [1.89985, 3.7997, 9.49925], [1.89985, 5.69955, 7.5994], [-0.0, 7.5994, -0.0], [-0.0, 9.49925, 1.89985], [1.89985, 7.5994, 1.89985], [1.89985, 9.49925, -0.0], [-0.0, 7.5994, 3.7997], [-0.0, 9.49925, 5.69955], [1.89985, 7.5994, 5.69955], [1.89985, 9.49925, 3.7997], [-0.0, 7.5994, 7.5994], [-0.0, 9.49925, 9.49925], [1.89985, 7.5994, 9.49925], [1.89985, 9.49925, 7.5994], [3.7997, -0.0, -0.0], [3.7997, 1.89985, 1.89985], [5.69955, -0.0, 1.89985], [5.69955, 1.89985, -0.0], [3.7997, -0.0, 3.7997], [3.7997, 1.89985, 5.69955], [5.69955, -0.0, 5.69955], [5.69955, 1.89985, 3.7997], [3.7997, -0.0, 7.5994], [3.7997, 1.89985, 9.49925], [5.69955, -0.0, 9.49925], [5.69955, 1.89985, 7.5994], [3.7997, 3.7997, -0.0], [3.7997, 5.69955, 1.89985], [5.69955, 3.7997, 1.89985], [5.69955, 5.69955, -0.0], [3.7997, 3.7997, 3.7997], [3.7997, 5.69955, 5.69955], [5.69955, 3.7997, 5.69955], [5.69955, 5.69955, 3.7997], [3.7997, 3.7997, 7.5994], [3.7997, 5.69955, 9.49925], [5.69955, 3.7997, 9.49925], [5.69955, 5.69955, 7.5994], [3.7997, 7.5994, -0.0], [3.7997, 9.49925, 1.89985], [5.69955, 7.5994, 1.89985], [5.69955, 9.49925, -0.0], [3.7997, 7.5994, 3.7997], [3.7997, 9.49925, 5.69955], [5.69955, 7.5994, 5.69955], [5.69955, 9.49925, 3.7997], [3.7997, 7.5994, 7.5994], [3.7997, 9.49925, 9.49925], [5.69955, 7.5994, 9.49925], [5.69955, 9.49925, 7.5994], [7.5994, -0.0, -0.0], [7.5994, 1.89985, 1.89985], [9.49925, -0.0, 1.89985], [9.49925, 1.89985, -0.0], [7.5994, -0.0, 3.7997], [7.5994, 1.89985, 5.69955], [9.49925, -0.0, 5.69955], [9.49925, 1.89985, 3.7997], [7.5994, -0.0, 7.5994], [7.5994, 1.89985, 9.49925], [9.49925, -0.0, 9.49925], [9.49925, 1.89985, 7.5994], [7.5994, 3.7997, -0.0], [7.5994, 5.69955, 1.89985], [9.49925, 3.7997, 1.89985], [9.49925, 5.69955, -0.0], [7.5994, 3.7997, 3.7997], [7.5994, 5.69955, 5.69955], [9.49925, 3.7997, 5.69955], [9.49925, 5.69955, 3.7997], [7.5994, 3.7997, 7.5994], [7.5994, 5.69955, 9.49925], [9.49925, 3.7997, 9.49925], [9.49925, 5.69955, 7.5994], [7.5994, 7.5994, -0.0], [7.5994, 9.49925, 1.89985], [9.49925, 7.5994, 1.89985], [9.49925, 9.49925, -0.0], [7.5994, 7.5994, 3.7997], [7.5994, 9.49925, 5.69955], [9.49925, 7.5994, 5.69955], [9.49925, 9.49925, 3.7997], [7.5994, 7.5994, 7.5994], [7.5994, 9.49925, 9.49925], [9.49925, 7.5994, 9.49925], [9.49925, 9.49925, 7.5994]]}}, {"cell": "grain with one Pd", "site": "in place of one Rh, 12 neighbours at 2.71 Å and the next at 3.79", "energy_from_the_grain_eV": 0.0, "k_mesh": [6, 6, 6], "energy_eV": -693419.4812987944, "stress_GPa": [[-0.4466, -0.0, -0.0], [-0.0, -0.4466, -0.0], [-0.0, -0.0, -0.4466]], "total_site_moment_bohr_magnetons": 0.0, "start_made_by": "relaxation in the learned potential PET-OMat", "start_angstrom": {"symbols": ["Pd", "Rh", "Rh", "Rh", "Rh", "Rh", "Rh", "Rh", "Rh", "Rh", "Rh", "Rh", "Rh", "Rh", "Rh", "Rh", "Rh", "Rh", "Rh", "Rh", "Rh", "Rh", "Rh", "Rh", "Rh", "Rh", "Rh", "Rh", "Rh", "Rh", "Rh", "Rh", "Rh", "Rh", "Rh", "Rh", "Rh", "Rh", "Rh", "Rh", "Rh", "Rh", "Rh", "Rh", "Rh", "Rh", "Rh", "Rh", "Rh", "Rh", "Rh", "Rh", "Rh", "Rh", "Rh", "Rh", "Rh", "Rh", "Rh", "Rh", "Rh", "Rh", "Rh", "Rh", "Rh", "Rh", "Rh", "Rh", "Rh", "Rh", "Rh", "Rh", "Rh", "Rh", "Rh", "Rh", "Rh", "Rh", "Rh", "Rh", "Rh", "Rh", "Rh", "Rh", "Rh", "Rh", "Rh", "Rh", "Rh", "Rh", "Rh", "Rh", "Rh", "Rh", "Rh", "Rh", "Rh", "Rh", "Rh", "Rh", "Rh", "Rh", "Rh", "Rh", "Rh", "Rh", "Rh", "Rh"], "cell": [[11.3991, 0.0, 0.0], [0.0, 11.3991, 0.0], [0.0, 0.0, 11.3991]], "positions": [[0.001141, 0.002503, 0.005775], [0.001141, 1.917443, 1.920715], [1.916081, 0.002503, 1.920715], [1.916081, 1.917443, 0.005775], [0.001141, 0.002503, 3.800044], [0.001141, 1.90211, 5.705325], [1.900748, 0.002503, 5.705325], [1.902258, 1.90362, 3.807471], [0.001141, 0.002503, 7.610606], [0.001141, 1.917443, 9.489935], [1.916081, 0.002503, 9.489935], [1.902258, 1.90362, 7.603179], [0.001141, 3.796772, 0.005775], [0.001141, 5.702053, 1.905382], [1.902258, 3.804199, 1.906891], [1.900748, 5.702053, 0.005775], [0.001141, 3.801272, 3.804544], [0.001141, 5.702053, 5.705325], [1.90119, 3.80314, 5.705325], [1.90119, 5.702053, 3.806412], [0.001141, 3.801272, 7.606106], [0.001141, 5.702053, 9.505268], [1.902258, 3.804199, 9.503759], [1.90119, 5.702053, 7.604238], [0.001141, 7.607334, 0.005775], [0.001141, 9.486663, 1.920715], [1.902258, 7.599907, 1.906891], [1.916081, 9.486663, 0.005775], [0.001141, 7.602834, 3.804544], [0.001141, 9.501996, 5.705325], [1.90119, 7.600966, 5.705325], [1.902258, 9.500487, 3.807471], [0.001141, 7.602834, 7.606106], [0.001141, 9.486663, 9.489935], [1.902258, 7.599907, 9.503759], [1.902258, 9.500487, 7.603179], [3.795411, 0.002503, 0.005775], [3.802837, 1.90362, 1.906891], [5.700691, 0.002503, 1.905382], [5.700691, 1.90211, 0.005775], [3.799911, 0.002503, 3.804544], [3.801779, 1.902551, 5.705325], [5.700691, 0.002503, 5.705325], [5.700691, 1.902551, 3.806412], [3.799911, 0.002503, 7.606106], [3.802837, 1.90362, 9.503759], [5.700691, 0.002503, 9.505268], [5.700691, 1.902551, 7.604238], [3.799911, 3.801272, 0.005775], [3.801779, 5.702053, 1.905823], [5.700691, 3.80314, 1.905823], [5.700691, 5.702053, 0.005775], [3.801546, 3.802907, 3.806179], [3.80116, 5.702053, 5.705325], [5.700691, 3.802522, 5.705325], [5.700691, 5.702053, 3.805794], [3.801546, 3.802907, 7.604471], [3.801779, 5.702053, 9.504827], [5.700691, 3.80314, 9.504827], [5.700691, 5.702053, 7.604856], [3.799911, 7.602834, 0.005775], [3.802837, 9.500487, 1.906891], [5.700691, 7.600966, 1.905823], [5.700691, 9.501996, 0.005775], [3.801546, 7.601199, 3.806179], [3.801779, 9.501555, 5.705325], [5.700691, 7.601585, 5.705325], [5.700691, 9.501555, 3.806412], [3.801546, 7.601199, 7.604471], [3.802837, 9.500487, 9.503759], [5.700691, 7.600966, 9.504827], [5.700691, 9.501555, 7.604238], [7.605972, 0.002503, 0.005775], [7.598546, 1.90362, 1.906891], [9.485302, 0.002503, 1.920715], [9.485302, 1.917443, 0.005775], [7.601472, 0.002503, 3.804544], [7.599604, 1.902551, 5.705325], [9.500635, 0.002503, 5.705325], [9.499125, 1.90362, 3.807471], [7.601472, 0.002503, 7.606106], [7.598546, 1.90362, 9.503759], [9.485302, 0.002503, 9.489935], [9.499125, 1.90362, 7.603179], [7.601472, 3.801272, 0.005775], [7.599604, 5.702053, 1.905823], [9.499125, 3.804199, 1.906891], [9.500635, 5.702053, 0.005775], [7.599837, 3.802907, 3.806179], [7.600223, 5.702053, 5.705325], [9.500193, 3.80314, 5.705325], [9.500193, 5.702053, 3.806412], [7.599837, 3.802907, 7.604471], [7.599604, 5.702053, 9.504827], [9.499125, 3.804199, 9.503759], [9.500193, 5.702053, 7.604238], [7.601472, 7.602834, 0.005775], [7.598546, 9.500487, 1.906891], [9.499125, 7.599907, 1.906891], [9.485302, 9.486663, 0.005775], [7.599837, 7.601199, 3.806179], [7.599604, 9.501555, 5.705325], [9.500193, 7.600966, 5.705325], [9.499125, 9.500487, 3.807471], [7.599837, 7.601199, 7.604471], [7.598546, 9.500487, 9.503759], [9.499125, 7.599907, 9.503759], [9.499125, 9.500487, 7.603179]]}, "relaxed_by_dft_angstrom": {"symbols": ["Pd", "Rh", "Rh", "Rh", "Rh", "Rh", "Rh", "Rh", "Rh", "Rh", "Rh", "Rh", "Rh", "Rh", "Rh", "Rh", "Rh", "Rh", "Rh", "Rh", "Rh", "Rh", "Rh", "Rh", "Rh", "Rh", "Rh", "Rh", "Rh", "Rh", "Rh", "Rh", "Rh", "Rh", "Rh", "Rh", "Rh", "Rh", "Rh", "Rh", "Rh", "Rh", "Rh", "Rh", "Rh", "Rh", "Rh", "Rh", "Rh", "Rh", "Rh", "Rh", "Rh", "Rh", "Rh", "Rh", "Rh", "Rh", "Rh", "Rh", "Rh", "Rh", "Rh", "Rh", "Rh", "Rh", "Rh", "Rh", "Rh", "Rh", "Rh", "Rh", "Rh", "Rh", "Rh", "Rh", "Rh", "Rh", "Rh", "Rh", "Rh", "Rh", "Rh", "Rh", "Rh", "Rh", "Rh", "Rh", "Rh", "Rh", "Rh", "Rh", "Rh", "Rh", "Rh", "Rh", "Rh", "Rh", "Rh", "Rh", "Rh", "Rh", "Rh", "Rh", "Rh", "Rh", "Rh", "Rh"], "cell": [[11.3991, 0.0, 0.0], [0.0, 11.3991, 0.0], [0.0, 0.0, 11.3991]], "positions": [[0.001141, 0.002503, 0.005775], [0.001141, 1.917443, 1.920715], [1.916081, 0.002503, 1.920715], [1.916081, 1.917443, 0.005775], [0.001141, 0.002503, 3.800044], [0.001141, 1.90211, 5.705325], [1.900748, 0.002503, 5.705325], [1.902258, 1.903619, 3.807471], [0.001141, 0.002503, 7.610606], [0.001141, 1.917443, 9.489935], [1.916081, 0.002503, 9.489935], [1.902258, 1.903619, 7.603179], [0.001141, 3.796772, 0.005775], [0.001141, 5.702053, 1.905382], [1.902258, 3.804199, 1.906891], [1.900748, 5.702053, 0.005775], [0.001141, 3.801272, 3.804544], [0.001141, 5.702053, 5.705325], [1.901189, 3.80314, 5.705325], [1.901189, 5.702053, 3.806412], [0.001141, 3.801272, 7.606106], [0.001141, 5.702053, 9.505268], [1.902258, 3.804199, 9.503759], [1.901189, 5.702053, 7.604238], [0.001141, 7.607334, 0.005775], [0.001141, 9.486663, 1.920715], [1.902258, 7.599907, 1.906891], [1.916081, 9.486663, 0.005775], [0.001141, 7.602834, 3.804544], [0.001141, 9.501996, 5.705325], [1.901189, 7.600966, 5.705325], [1.902258, 9.500487, 3.807471], [0.001141, 7.602834, 7.606106], [0.001141, 9.486663, 9.489935], [1.902258, 7.599907, 9.503759], [1.902258, 9.500487, 7.603179], [3.795411, 0.002503, 0.005775], [3.802837, 1.903619, 1.906891], [5.700691, 0.002503, 1.905382], [5.700691, 1.90211, 0.005775], [3.79991, 0.002503, 3.804544], [3.801778, 1.902551, 5.705325], [5.700691, 0.002503, 5.705325], [5.700691, 1.902551, 3.806412], [3.79991, 0.002503, 7.606106], [3.802837, 1.903619, 9.503759], [5.700691, 0.002503, 9.505268], [5.700691, 1.902551, 7.604238], [3.79991, 3.801272, 0.005775], [3.801778, 5.702053, 1.905823], [5.700691, 3.80314, 1.905823], [5.700691, 5.702053, 0.005775], [3.801546, 3.802907, 3.806179], [3.80116, 5.702053, 5.705325], [5.700691, 3.802522, 5.705325], [5.700691, 5.702053, 3.805794], [3.801546, 3.802907, 7.604471], [3.801778, 5.702053, 9.504827], [5.700691, 3.80314, 9.504827], [5.700691, 5.702053, 7.604856], [3.79991, 7.602834, 0.005775], [3.802837, 9.500487, 1.906891], [5.700691, 7.600966, 1.905823], [5.700691, 9.501996, 0.005775], [3.801546, 7.601199, 3.806179], [3.801778, 9.501555, 5.705325], [5.700691, 7.601584, 5.705325], [5.700691, 9.501555, 3.806412], [3.801546, 7.601199, 7.604471], [3.802837, 9.500487, 9.503759], [5.700691, 7.600966, 9.504827], [5.700691, 9.501555, 7.604238], [7.605972, 0.002503, 0.005775], [7.598546, 1.903619, 1.906891], [9.485302, 0.002503, 1.920715], [9.485302, 1.917443, 0.005775], [7.601472, 0.002503, 3.804544], [7.599604, 1.902551, 5.705325], [9.500634, 0.002503, 5.705325], [9.499125, 1.903619, 3.807471], [7.601472, 0.002503, 7.606106], [7.598546, 1.903619, 9.503759], [9.485302, 0.002503, 9.489935], [9.499125, 1.903619, 7.603179], [7.601472, 3.801272, 0.005775], [7.599604, 5.702053, 1.905823], [9.499125, 3.804199, 1.906891], [9.500634, 5.702053, 0.005775], [7.599837, 3.802907, 3.806179], [7.600223, 5.702053, 5.705325], [9.500193, 3.80314, 5.705325], [9.500193, 5.702053, 3.806412], [7.599837, 3.802907, 7.604471], [7.599604, 5.702053, 9.504827], [9.499125, 3.804199, 9.503759], [9.500193, 5.702053, 7.604238], [7.601472, 7.602834, 0.005775], [7.598546, 9.500487, 1.906891], [9.499125, 7.599907, 1.906891], [9.485302, 9.486663, 0.005775], [7.599837, 7.601199, 3.806179], [7.599604, 9.501555, 5.705325], [9.500193, 7.600966, 5.705325], [9.499125, 9.500487, 3.807471], [7.599837, 7.601199, 7.604471], [7.598546, 9.500487, 9.503759], [9.499125, 7.599907, 9.503759], [9.499125, 9.500487, 7.603179]]}}, {"cell": "clean Σ5(210) tilt boundary", "k_mesh": [4, 4, 2], "energy_eV": -564531.9694971903, "stress_GPa": [[2.7026, -0.0021, 0.0071], [-0.0021, 3.1722, 0.1587], [0.0071, 0.1587, -0.5658]], "total_site_moment_bohr_magnetons": 0.0, "start_made_by": "relaxation in the learned potential PET-OMat", "start_angstrom": {"symbols": ["Rh", "Rh", "Rh", "Rh", "Rh", "Rh", "Rh", "Rh", "Rh", "Rh", "Rh", "Rh", "Rh", "Rh", "Rh", "Rh", "Rh", "Rh", "Rh", "Rh", "Rh", "Rh", "Rh", "Rh", "Rh", "Rh", "Rh", "Rh", "Rh", "Rh", "Rh", "Rh", "Rh", "Rh", "Rh", "Rh", "Rh", "Rh", "Rh", "Rh", "Rh", "Rh", "Rh", "Rh", "Rh", "Rh", "Rh", "Rh", "Rh", "Rh", "Rh", "Rh", "Rh", "Rh", "Rh", "Rh", "Rh", "Rh", "Rh", "Rh", "Rh", "Rh", "Rh", "Rh", "Rh", "Rh", "Rh", "Rh", "Rh", "Rh", "Rh", "Rh", "Rh", "Rh", "Rh", "Rh", "Rh", "Rh", "Rh", "Rh", "Rh", "Rh", "Rh", "Rh", "Rh", "Rh", "Rh", "Rh"], "cell": [[7.5994, 0.0, 0.0], [0.0, 8.496387, -0.0], [1.89985, 0.849639, 19.427952]], "positions": [[7.596911, 0.836506, 15.005157], [1.896369, 2.531126, 16.192965], [7.596736, 4.255372, 16.850908], [7.596202, 1.684321, 17.705224], [1.896916, 3.423591, 18.623136], [9.496201, 0.852896, 19.439225], [1.896686, 1.680757, 0.827361], [3.796801, 3.420027, 1.745274], [3.796267, 0.848975, 2.59959], [1.897233, 2.573221, 3.257532], [1.896242, 8.516035, 4.44534], [1.897138, 2.530826, 13.818688], [3.796963, 4.25387, 13.189652], [7.596602, 1.695828, 12.287103], [1.897002, 3.428411, 11.379844], [1.896753, 0.853775, 10.612865], [7.596351, 2.552174, 9.725249], [1.896849, 4.250572, 8.837632], [1.896601, 1.675936, 8.070653], [3.7964, 3.408519, 7.163394], [7.59604, 0.850477, 6.260846], [1.896464, 2.573521, 5.631809], [1.897361, 5.0847, 15.005157], [3.796219, 6.77932, 16.192965], [1.897186, 8.503566, 16.850908], [1.896652, 5.932514, 17.705224], [3.796766, 7.671784, 18.623136], [3.796651, 5.10109, 19.439225], [3.796536, 5.928951, 0.827361], [5.696651, 7.668221, 1.745274], [5.696117, 5.097169, 2.59959], [3.797083, 6.821415, 3.257532], [3.796092, 4.267841, 4.44534], [3.796988, 6.77902, 13.818688], [5.696813, 8.502064, 13.189652], [1.897052, 5.944022, 12.287103], [3.796852, 7.676605, 11.379844], [3.796603, 5.101969, 10.612865], [1.896801, 6.800368, 9.725249], [3.796699, 8.498766, 8.837632], [3.796451, 5.92413, 8.070653], [5.69625, 7.656713, 7.163394], [1.89649, 5.098671, 6.260846], [3.796314, 6.821715, 5.631809], [3.797211, 0.836506, 15.005157], [5.696069, 2.531126, 16.192965], [3.797036, 4.255372, 16.850908], [3.796502, 1.684321, 17.705224], [5.696616, 3.423591, 18.623136], [5.696501, 0.852896, 19.439225], [5.696386, 1.680757, 0.827361], [7.596501, 3.420027, 1.745274], [7.595967, 0.848975, 2.59959], [5.696933, 2.573221, 3.257532], [5.695942, 8.516035, 4.44534], [5.696838, 2.530826, 13.818688], [7.596663, 4.25387, 13.189652], [3.796902, 1.695828, 12.287103], [5.696702, 3.428411, 11.379844], [5.696453, 0.853775, 10.612865], [3.796651, 2.552174, 9.725249], [5.696549, 4.250572, 8.837632], [5.696301, 1.675936, 8.070653], [7.5961, 3.408519, 7.163394], [3.79634, 0.850477, 6.260846], [5.696164, 2.573521, 5.631809], [5.697061, 5.0847, 15.005157], [7.595919, 6.77932, 16.192965], [5.696886, 8.503566, 16.850908], [5.696352, 5.932514, 17.705224], [7.596466, 7.671784, 18.623136], [7.596351, 5.10109, 19.439225], [7.596236, 5.928951, 0.827361], [1.896951, 7.668221, 1.745274], [1.896417, 5.097169, 2.59959], [7.596783, 6.821415, 3.257532], [7.595792, 4.267841, 4.44534], [7.596688, 6.77902, 13.818688], [1.897113, 8.502064, 13.189652], [5.696752, 5.944022, 12.287103], [7.596552, 7.676605, 11.379844], [7.596303, 5.101969, 10.612865], [5.696501, 6.800368, 9.725249], [7.596399, 8.498766, 8.837632], [7.596151, 5.92413, 8.070653], [1.89655, 7.656713, 7.163394], [5.69619, 5.098671, 6.260846], [7.596014, 6.821715, 5.631809]]}, "relaxed_by_dft_angstrom": {"symbols": ["Rh", "Rh", "Rh", "Rh", "Rh", "Rh", "Rh", "Rh", "Rh", "Rh", "Rh", "Rh", "Rh", "Rh", "Rh", "Rh", "Rh", "Rh", "Rh", "Rh", "Rh", "Rh", "Rh", "Rh", "Rh", "Rh", "Rh", "Rh", "Rh", "Rh", "Rh", "Rh", "Rh", "Rh", "Rh", "Rh", "Rh", "Rh", "Rh", "Rh", "Rh", "Rh", "Rh", "Rh", "Rh", "Rh", "Rh", "Rh", "Rh", "Rh", "Rh", "Rh", "Rh", "Rh", "Rh", "Rh", "Rh", "Rh", "Rh", "Rh", "Rh", "Rh", "Rh", "Rh", "Rh", "Rh", "Rh", "Rh", "Rh", "Rh", "Rh", "Rh", "Rh", "Rh", "Rh", "Rh", "Rh", "Rh", "Rh", "Rh", "Rh", "Rh", "Rh", "Rh", "Rh", "Rh", "Rh", "Rh"], "cell": [[7.5994, 0.0, 0.0], [0.0, 8.496387, 0.0], [1.89985, 0.849639, 19.427952]], "positions": [[7.595962, 0.841296, 15.005958], [1.896758, 2.525566, 16.189626], [7.596158, 4.248913, 16.848943], [7.596286, 1.689015, 17.716174], [1.896842, 3.413995, 18.619415], [9.496201, 0.852897, 19.439225], [1.896761, 1.690352, 0.831082], [3.796716, 3.415333, 1.734323], [3.796845, 0.855435, 2.601555], [1.896845, 2.578782, 3.260871], [1.89719, 8.511245, 4.444539], [1.896626, 2.529513, 13.820144], [3.796508, 4.249525, 13.188499], [7.596105, 1.703137, 12.272318], [1.896562, 3.425291, 11.381947], [1.896592, 0.853884, 10.609467], [7.596351, 2.552174, 9.725249], [1.89701, 4.250464, 8.84103], [1.89704, 1.679057, 8.068551], [3.796898, 3.40121, 7.178179], [7.596494, 0.854823, 6.261998], [1.896976, 2.574835, 5.630353], [1.896412, 5.08949, 15.005958], [3.796608, 6.773759, 16.189626], [1.896608, 8.497106, 16.848943], [1.896736, 5.937208, 17.716174], [3.796692, 7.662189, 18.619415], [3.796651, 5.10109, 19.439225], [3.796611, 5.938546, 0.831082], [5.696566, 7.663527, 1.734323], [5.696695, 5.103628, 2.601555], [3.796695, 6.826975, 3.260871], [3.79704, 4.263051, 4.444539], [3.796476, 6.777706, 13.820144], [5.696358, 8.497718, 13.188499], [1.896555, 5.951331, 12.272318], [3.796412, 7.673484, 11.381947], [3.796442, 5.102077, 10.609467], [1.896801, 6.800367, 9.725249], [3.79686, 8.498657, 8.84103], [3.79689, 5.92725, 8.068551], [5.696748, 7.649404, 7.178179], [1.896944, 5.103017, 6.261998], [3.796826, 6.823028, 5.630353], [3.796262, 0.841296, 15.005958], [5.696458, 2.525566, 16.189626], [3.796458, 4.248913, 16.848943], [3.796586, 1.689015, 17.716174], [5.696542, 3.413995, 18.619415], [5.696501, 0.852897, 19.439225], [5.696461, 1.690352, 0.831082], [7.596416, 3.415333, 1.734323], [7.596545, 0.855435, 2.601555], [5.696545, 2.578782, 3.260871], [5.69689, 8.511245, 4.444539], [5.696326, 2.529513, 13.820144], [7.596208, 4.249525, 13.188499], [3.796405, 1.703137, 12.272318], [5.696262, 3.425291, 11.381947], [5.696292, 0.853884, 10.609467], [3.796651, 2.552174, 9.725249], [5.69671, 4.250464, 8.84103], [5.69674, 1.679057, 8.068551], [7.596598, 3.40121, 7.178179], [3.796794, 0.854823, 6.261998], [5.696676, 2.574835, 5.630353], [5.696112, 5.08949, 15.005958], [7.596308, 6.773759, 16.189626], [5.696308, 8.497106, 16.848943], [5.696436, 5.937208, 17.716174], [7.596392, 7.662189, 18.619415], [7.596351, 5.10109, 19.439225], [7.596311, 5.938546, 0.831082], [1.896866, 7.663527, 1.734323], [1.896995, 5.103628, 2.601555], [7.596395, 6.826975, 3.260871], [7.59674, 4.263051, 4.444539], [7.596176, 6.777706, 13.820144], [1.896658, 8.497718, 13.188499], [5.696255, 5.951331, 12.272318], [7.596112, 7.673484, 11.381947], [7.596142, 5.102077, 10.609467], [5.696501, 6.800367, 9.725249], [7.59656, 8.498657, 8.84103], [7.59659, 5.92725, 8.068551], [1.897048, 7.649404, 7.178179], [5.696644, 5.103017, 6.261998], [7.596526, 6.823028, 5.630353]]}}, {"cell": "Σ5(210) tilt boundary with one Pd", "site": "in place of one Rh, 0.0 Å from site 2, 12 neighbours at 2.79–2.87 Å and the next at 3.80", "energy_from_the_grain_eV": -0.415, "k_mesh": [4, 4, 2], "energy_eV": -565102.5380672843, "stress_GPa": [[2.4332, -0.0019, 0.0068], [-0.0019, 2.879, 0.1457], [0.0068, 0.1457, -0.8718]], "total_site_moment_bohr_magnetons": 0.0, "start_made_by": "relaxation in the learned potential PET-OMat", "start_angstrom": {"symbols": ["Rh", "Rh", "Rh", "Rh", "Rh", "Rh", "Rh", "Rh", "Rh", "Rh", "Rh", "Rh", "Rh", "Rh", "Rh", "Rh", "Rh", "Rh", "Rh", "Rh", "Rh", "Rh", "Pd", "Rh", "Rh", "Rh", "Rh", "Rh", "Rh", "Rh", "Rh", "Rh", "Rh", "Rh", "Rh", "Rh", "Rh", "Rh", "Rh", "Rh", "Rh", "Rh", "Rh", "Rh", "Rh", "Rh", "Rh", "Rh", "Rh", "Rh", "Rh", "Rh", "Rh", "Rh", "Rh", "Rh", "Rh", "Rh", "Rh", "Rh", "Rh", "Rh", "Rh", "Rh", "Rh", "Rh", "Rh", "Rh", "Rh", "Rh", "Rh", "Rh", "Rh", "Rh", "Rh", "Rh", "Rh", "Rh", "Rh", "Rh", "Rh", "Rh", "Rh", "Rh", "Rh", "Rh", "Rh", "Rh"], "cell": [[7.5994, 0.0, 0.0], [0.0, 8.496387, 0.0], [1.89985, 0.849639, 19.427952]], "positions": [[7.591591, 0.847689, 15.011255], [1.898423, 2.518799, 16.195386], [7.587351, 4.252826, 16.886904], [7.595529, 1.695071, 17.722813], [1.898409, 3.42699, 18.620564], [9.498016, 0.865359, 19.44747], [1.899516, 1.702742, 0.836954], [3.798535, 3.427366, 1.745815], [3.798591, 0.867727, 2.611632], [1.897528, 2.59072, 3.265873], [1.896477, 8.515819, 4.449001], [1.894883, 2.506827, 13.823183], [3.807056, 4.238255, 13.163594], [7.592643, 1.693455, 12.277551], [1.895047, 3.423785, 11.393591], [1.895009, 0.850682, 10.61328], [7.593785, 2.548569, 9.731122], [1.895578, 4.244854, 8.846959], [1.895455, 1.67475, 8.07189], [3.79533, 3.396807, 7.183176], [7.595074, 0.85164, 6.267657], [1.895357, 2.569814, 5.634779], [1.896456, 5.097757, 15.011364], [3.811611, 6.790338, 16.193278], [1.898307, 8.500636, 16.859591], [1.898444, 5.963615, 17.740677], [3.79925, 7.672816, 18.631635], [3.797567, 5.113854, 19.452738], [3.79822, 5.95036, 0.842327], [5.698164, 7.676847, 1.743624], [5.698632, 5.115462, 2.61347], [3.798359, 6.840665, 3.26695], [3.796323, 4.266135, 4.451037], [3.807996, 6.776017, 13.824469], [5.695185, 8.491653, 13.188998], [1.895647, 5.963411, 12.258974], [3.795571, 7.669386, 11.381536], [3.794018, 5.098765, 10.608619], [1.895068, 6.798985, 9.723815], [3.795691, 8.496011, 8.844362], [3.795302, 5.923094, 8.070629], [5.69589, 7.645609, 7.181323], [1.895727, 5.099655, 6.267931], [3.794753, 6.818433, 5.634193], [3.799814, 0.847778, 15.011101], [5.698028, 2.536817, 16.194077], [3.808116, 4.252728, 16.886309], [3.800971, 1.69513, 17.72304], [5.698293, 3.424499, 18.628762], [5.698295, 0.864562, 19.451799], [5.696976, 1.70274, 0.836794], [7.59816, 3.424957, 1.741428], [7.598199, 0.867806, 2.611339], [5.699334, 2.590334, 3.265932], [5.696476, 8.51586, 4.449183], [5.694786, 2.520961, 13.824736], [7.583018, 4.238201, 13.163685], [3.797657, 1.693369, 12.27765], [5.694746, 3.420676, 11.385781], [5.694776, 0.84928, 10.608629], [3.795726, 2.548601, 9.731168], [5.695101, 4.246439, 8.844005], [5.695233, 1.675353, 8.07132], [7.596062, 3.396932, 7.183348], [3.795691, 0.852055, 6.267722], [5.695208, 2.570816, 5.634603], [5.69587, 5.089857, 15.011224], [7.584682, 6.790932, 16.193048], [5.698018, 8.505788, 16.861085], [5.698306, 5.948902, 17.731091], [7.597006, 7.672882, 18.631696], [7.599092, 5.113865, 19.452822], [7.597875, 5.951884, 0.8449], [1.89881, 7.676771, 1.743215], [1.898463, 5.115493, 2.613162], [7.598311, 6.843084, 3.266004], [7.596334, 4.265666, 4.451395], [7.581754, 6.77532, 13.824479], [1.895211, 8.486649, 13.192252], [5.695175, 5.948608, 12.267904], [7.593863, 7.669215, 11.38176], [7.595649, 5.098738, 10.608715], [5.694679, 6.796997, 9.725867], [7.594708, 8.495988, 8.844423], [7.595024, 5.922939, 8.07122], [1.895783, 7.644879, 7.183907], [5.69524, 5.100277, 6.268452], [7.595531, 6.816765, 5.633955]]}, "relaxed_by_dft_angstrom": {"symbols": ["Rh", "Rh", "Rh", "Rh", "Rh", "Rh", "Rh", "Rh", "Rh", "Rh", "Rh", "Rh", "Rh", "Rh", "Rh", "Rh", "Rh", "Rh", "Rh", "Rh", "Rh", "Rh", "Pd", "Rh", "Rh", "Rh", "Rh", "Rh", "Rh", "Rh", "Rh", "Rh", "Rh", "Rh", "Rh", "Rh", "Rh", "Rh", "Rh", "Rh", "Rh", "Rh", "Rh", "Rh", "Rh", "Rh", "Rh", "Rh", "Rh", "Rh", "Rh", "Rh", "Rh", "Rh", "Rh", "Rh", "Rh", "Rh", "Rh", "Rh", "Rh", "Rh", "Rh", "Rh", "Rh", "Rh", "Rh", "Rh", "Rh", "Rh", "Rh", "Rh", "Rh", "Rh", "Rh", "Rh", "Rh", "Rh", "Rh", "Rh", "Rh", "Rh", "Rh", "Rh", "Rh", "Rh", "Rh", "Rh"], "cell": [[7.5994, 0.0, 0.0], [0.0, 8.496387, 0.0], [1.89985, 0.849639, 19.427952]], "positions": [[7.592768, 0.850152, 15.009733], [1.897829, 2.522171, 16.196589], [7.585484, 4.254384, 16.887747], [7.595222, 1.695092, 17.722006], [1.897705, 3.429144, 18.622371], [9.496942, 0.865108, 19.447477], [1.898469, 1.701912, 0.836849], [3.797765, 3.427929, 1.74596], [3.797791, 0.866299, 2.612333], [1.897404, 2.589874, 3.266357], [1.896208, 8.517122, 4.447597], [1.895707, 2.507967, 13.823263], [3.80829, 4.23985, 13.162515], [7.593283, 1.692891, 12.279082], [1.895868, 3.4247, 11.391647], [1.895776, 0.850084, 10.61432], [7.594916, 2.548574, 9.730975], [1.896232, 4.245328, 8.845418], [1.89626, 1.673995, 8.072645], [3.795518, 3.398366, 7.18154], [7.596226, 0.851481, 6.266059], [1.895753, 2.57016, 5.634856], [1.896604, 5.089943, 15.009775], [3.810844, 6.791191, 16.193666], [1.897464, 8.500908, 16.856622], [1.897561, 5.961011, 17.733167], [3.797817, 7.674016, 18.631834], [3.795925, 5.113844, 19.453391], [3.797469, 5.949362, 0.841733], [5.696982, 7.677513, 1.744929], [5.697167, 5.114689, 2.613832], [3.797401, 6.83946, 3.268204], [3.796535, 4.266635, 4.451065], [3.809878, 6.778349, 13.827223], [5.695749, 8.492502, 13.188884], [1.895805, 5.959388, 12.26953], [3.796257, 7.668869, 11.381453], [3.79426, 5.098886, 10.609285], [1.89605, 6.798138, 9.724227], [3.796179, 8.495818, 8.842988], [3.796543, 5.92281, 8.071259], [5.696308, 7.647368, 7.179395], [1.896714, 5.099404, 6.266095], [3.795565, 6.819291, 5.634722], [3.79964, 0.849696, 15.009628], [5.697411, 2.535238, 16.195507], [3.808629, 4.254361, 16.887719], [3.799257, 1.694935, 17.722105], [5.697261, 3.425972, 18.628433], [5.697449, 0.86355, 19.451588], [5.696316, 1.701852, 0.836574], [7.596987, 3.426147, 1.743491], [7.597077, 0.866339, 2.611715], [5.698023, 2.589192, 3.266879], [5.697755, 8.516144, 4.450071], [5.695347, 2.521964, 13.825397], [7.583196, 4.239765, 13.162658], [3.797812, 1.692832, 12.279193], [5.695466, 3.420219, 11.385245], [5.69554, 0.848231, 10.608909], [3.796513, 2.548343, 9.730955], [5.69568, 4.247029, 8.842239], [5.69591, 1.674544, 8.071201], [7.59632, 3.39862, 7.181657], [3.795724, 0.852174, 6.26552], [5.696054, 2.570879, 5.635039], [5.696176, 5.084107, 15.009632], [7.583985, 6.791469, 16.19376], [5.697025, 8.505949, 16.860129], [5.697207, 5.948931, 17.730141], [7.59684, 7.673992, 18.631855], [7.598749, 5.114054, 19.453493], [7.597093, 5.951168, 0.844288], [1.898168, 7.677669, 1.744545], [1.897941, 5.114589, 2.61268], [7.597776, 6.842099, 3.266989], [7.597055, 4.266868, 4.45124], [7.580836, 6.778227, 13.8274], [1.895985, 8.486071, 13.193581], [5.695545, 5.947413, 12.271198], [7.594882, 7.669013, 11.381584], [7.596632, 5.098999, 10.60918], [5.69564, 6.795894, 9.726187], [7.595595, 8.495875, 8.843318], [7.595265, 5.922407, 8.072094], [1.895842, 7.646482, 7.181685], [5.695481, 5.09963, 6.265114], [7.595832, 6.816536, 5.63454]]}}, {"cell": "Σ5(210) tilt boundary with one Pd", "site": "in place of one Rh, 0.1 Å from site 3, 11 neighbours at 2.64–2.81 Å and the next at 3.60", "energy_from_the_grain_eV": -0.191, "k_mesh": [4, 4, 2], "energy_eV": -565102.3139089376, "stress_GPa": [[2.4799, -0.002, 0.0093], [-0.002, 2.9182, 0.0545], [0.0093, 0.0545, -0.7985]], "total_site_moment_bohr_magnetons": 0.0, "start_made_by": "relaxation in the learned potential PET-OMat", "start_angstrom": {"symbols": ["Rh", "Rh", "Rh", "Rh", "Rh", "Rh", "Rh", "Rh", "Rh", "Rh", "Rh", "Rh", "Rh", "Rh", "Rh", "Rh", "Rh", "Rh", "Rh", "Rh", "Rh", "Rh", "Rh", "Rh", "Rh", "Rh", "Rh", "Rh", "Rh", "Rh", "Rh", "Rh", "Rh", "Rh", "Rh", "Rh", "Rh", "Rh", "Rh", "Rh", "Rh", "Rh", "Rh", "Rh", "Rh", "Rh", "Rh", "Rh", "Rh", "Rh", "Rh", "Rh", "Rh", "Rh", "Rh", "Rh", "Pd", "Rh", "Rh", "Rh", "Rh", "Rh", "Rh", "Rh", "Rh", "Rh", "Rh", "Rh", "Rh", "Rh", "Rh", "Rh", "Rh", "Rh", "Rh", "Rh", "Rh", "Rh", "Rh", "Rh", "Rh", "Rh", "Rh", "Rh", "Rh", "Rh", "Rh", "Rh"], "cell": [[7.5994, 0.0, 0.0], [0.0, 8.496387, 0.0], [1.89985, 0.849639, 19.427952]], "positions": [[7.59618, 0.837892, 14.998917], [1.894749, 2.570384, 16.187374], [7.596425, 4.273205, 16.86737], [7.596626, 1.718761, 17.719709], [1.896869, 3.439148, 18.63052], [9.49643, 0.880079, 19.440714], [1.897141, 1.716163, 0.838411], [3.797534, 3.441062, 1.74447], [3.797475, 0.880008, 2.607226], [1.896909, 2.605726, 3.26472], [1.896156, 8.515751, 4.445412], [1.927658, 2.478182, 13.821061], [3.796903, 4.23292, 13.195915], [7.596398, 1.671253, 12.276629], [1.898933, 3.401634, 11.384864], [1.896391, 0.829736, 10.610676], [7.595734, 2.53534, 9.733404], [1.896907, 4.232908, 8.845541], [1.899054, 1.663799, 8.07551], [3.796882, 3.386184, 7.179141], [7.596245, 0.841671, 6.265485], [1.89601, 2.55561, 5.633167], [1.931007, 5.126253, 15.049199], [3.79681, 6.803757, 16.19797], [1.897855, 8.527529, 16.849632], [1.897251, 5.965059, 17.731767], [3.797087, 7.691347, 18.626247], [3.797258, 5.12814, 19.452458], [3.796602, 5.965995, 0.840485], [5.697457, 7.688116, 1.737838], [5.697227, 5.128781, 2.610076], [3.797153, 6.858334, 3.264348], [3.7965, 4.267581, 4.445728], [3.796242, 6.752379, 13.819271], [5.689229, 8.474276, 13.187371], [1.893662, 5.941999, 12.270843], [3.795922, 7.644299, 11.384217], [3.796233, 5.081393, 10.61597], [1.895238, 6.780264, 9.724689], [3.796363, 8.480221, 8.843122], [3.796375, 5.909643, 8.072869], [5.695392, 7.635146, 7.179919], [1.89721, 5.088808, 6.264577], [3.796575, 6.802816, 5.631983], [3.795605, 0.843618, 15.000963], [5.69837, 2.570828, 16.187039], [3.796704, 4.272991, 16.873883], [3.797026, 1.717631, 17.721044], [5.697303, 3.439156, 18.630487], [5.697155, 0.88015, 19.440514], [5.696879, 1.715331, 0.839141], [7.596712, 3.441055, 1.744205], [7.596853, 0.87944, 2.607546], [5.696932, 2.60571, 3.264801], [5.696754, 8.515859, 4.44587], [5.665483, 2.477422, 13.821135], [7.595297, 4.222877, 13.272617], [3.79634, 1.678964, 12.260756], [5.692526, 3.401626, 11.384789], [5.695557, 0.829755, 10.610772], [3.796075, 2.537003, 9.728379], [5.696114, 4.232887, 8.845534], [5.693711, 1.663812, 8.075703], [7.596535, 3.38441, 7.183209], [3.796336, 0.840795, 6.266401], [5.69708, 2.555409, 5.633318], [5.660322, 5.126545, 15.050446], [7.596591, 6.787464, 16.19765], [5.695781, 8.52775, 16.849326], [5.697029, 5.965143, 17.731808], [7.596471, 7.690681, 18.623854], [7.596657, 5.129007, 19.450418], [7.597068, 5.965559, 0.839378], [1.897093, 7.689325, 1.740102], [1.897444, 5.128967, 2.610512], [7.596493, 6.856226, 3.264849], [7.596014, 4.267616, 4.446496], [7.596217, 6.803171, 13.832089], [1.903399, 8.47468, 13.187253], [5.698936, 5.942242, 12.270391], [7.595583, 7.649952, 11.378999], [7.595757, 5.084572, 10.59897], [5.696816, 6.780461, 9.72453], [7.596167, 8.482055, 8.838667], [7.596106, 5.910445, 8.067122], [1.898222, 7.634929, 7.180017], [5.69554, 5.088682, 6.264531], [7.596123, 6.805671, 5.634654]]}, "relaxed_by_dft_angstrom": {"symbols": ["Rh", "Rh", "Rh", "Rh", "Rh", "Rh", "Rh", "Rh", "Rh", "Rh", "Rh", "Rh", "Rh", "Rh", "Rh", "Rh", "Rh", "Rh", "Rh", "Rh", "Rh", "Rh", "Rh", "Rh", "Rh", "Rh", "Rh", "Rh", "Rh", "Rh", "Rh", "Rh", "Rh", "Rh", "Rh", "Rh", "Rh", "Rh", "Rh", "Rh", "Rh", "Rh", "Rh", "Rh", "Rh", "Rh", "Rh", "Rh", "Rh", "Rh", "Rh", "Rh", "Rh", "Rh", "Rh", "Rh", "Pd", "Rh", "Rh", "Rh", "Rh", "Rh", "Rh", "Rh", "Rh", "Rh", "Rh", "Rh", "Rh", "Rh", "Rh", "Rh", "Rh", "Rh", "Rh", "Rh", "Rh", "Rh", "Rh", "Rh", "Rh", "Rh", "Rh", "Rh", "Rh", "Rh", "Rh", "Rh"], "cell": [[7.5994, 0.0, 0.0], [0.0, 8.496387, 0.0], [1.89985, 0.849639, 19.427952]], "positions": [[7.59618, 0.837892, 14.998917], [1.894749, 2.570384, 16.187374], [7.596425, 4.273205, 16.86737], [7.596626, 1.718761, 17.719709], [1.896869, 3.439148, 18.63052], [9.49643, 0.880079, 19.440714], [1.897141, 1.716163, 0.838411], [3.797534, 3.441062, 1.74447], [3.797475, 0.880008, 2.607226], [1.896909, 2.605726, 3.26472], [1.896156, 8.515751, 4.445412], [1.927658, 2.478182, 13.821061], [3.796903, 4.23292, 13.195915], [7.596398, 1.671253, 12.276629], [1.898933, 3.401634, 11.384864], [1.896391, 0.829736, 10.610676], [7.595734, 2.53534, 9.733404], [1.896907, 4.232908, 8.845541], [1.899054, 1.663799, 8.07551], [3.796882, 3.386184, 7.179141], [7.596245, 0.841671, 6.265485], [1.89601, 2.55561, 5.633167], [1.931007, 5.126253, 15.049199], [3.79681, 6.803757, 16.19797], [1.897855, 8.527529, 16.849632], [1.897251, 5.965059, 17.731767], [3.797087, 7.691347, 18.626247], [3.797258, 5.12814, 19.452458], [3.796602, 5.965995, 0.840485], [5.697457, 7.688116, 1.737838], [5.697227, 5.128781, 2.610076], [3.797153, 6.858334, 3.264348], [3.7965, 4.267581, 4.445728], [3.796242, 6.752379, 13.819271], [5.689229, 8.474276, 13.187371], [1.893662, 5.941999, 12.270843], [3.795922, 7.644299, 11.384217], [3.796233, 5.081393, 10.61597], [1.895238, 6.780264, 9.724689], [3.796363, 8.480221, 8.843122], [3.796375, 5.909643, 8.072869], [5.695392, 7.635146, 7.179919], [1.89721, 5.088808, 6.264577], [3.796575, 6.802816, 5.631983], [3.795605, 0.843618, 15.000963], [5.69837, 2.570828, 16.187039], [3.796704, 4.272991, 16.873883], [3.797026, 1.717631, 17.721044], [5.697303, 3.439156, 18.630487], [5.697155, 0.88015, 19.440514], [5.696879, 1.715331, 0.839141], [7.596712, 3.441055, 1.744205], [7.596853, 0.87944, 2.607546], [5.696932, 2.60571, 3.264801], [5.696754, 8.515859, 4.44587], [5.665483, 2.477422, 13.821135], [7.595297, 4.222877, 13.272617], [3.79634, 1.678964, 12.260756], [5.692526, 3.401626, 11.384789], [5.695557, 0.829755, 10.610772], [3.796075, 2.537003, 9.728379], [5.696114, 4.232887, 8.845534], [5.693711, 1.663812, 8.075703], [7.596535, 3.38441, 7.183209], [3.796336, 0.840795, 6.266401], [5.69708, 2.555409, 5.633318], [5.660322, 5.126545, 15.050446], [7.596591, 6.787464, 16.19765], [5.695781, 8.52775, 16.849326], [5.697029, 5.965143, 17.731808], [7.596471, 7.690681, 18.623854], [7.596657, 5.129007, 19.450418], [7.597068, 5.965559, 0.839378], [1.897093, 7.689325, 1.740102], [1.897444, 5.128967, 2.610512], [7.596493, 6.856226, 3.264849], [7.596014, 4.267616, 4.446496], [7.596217, 6.803171, 13.832089], [1.903399, 8.47468, 13.187253], [5.698936, 5.942242, 12.270391], [7.595583, 7.649952, 11.378999], [7.595757, 5.084572, 10.59897], [5.696816, 6.780461, 9.72453], [7.596167, 8.482055, 8.838667], [7.596106, 5.910445, 8.067122], [1.898222, 7.634929, 7.180017], [5.69554, 5.088682, 6.264531], [7.596123, 6.805671, 5.634654]]}}, {"cell": "Σ5(210) tilt boundary with one Pd", "site": "in place of one Rh, 0.1 Å from site 1, with like sites only 2.37 Å apart, 10 neighbours at 2.40–2.87 Å and the next at 3.68", "energy_from_the_grain_eV": -0.036, "k_mesh": [4, 4, 2], "energy_eV": -565102.1585805243, "stress_GPa": [[2.4393, -0.0015, 0.0033], [-0.0015, 2.8987, 0.0224], [0.0033, 0.0224, -0.8401]], "total_site_moment_bohr_magnetons": 0.0, "start_made_by": "relaxation in the learned potential PET-OMat", "start_angstrom": {"symbols": ["Rh", "Rh", "Rh", "Rh", "Rh", "Rh", "Rh", "Rh", "Rh", "Rh", "Rh", "Rh", "Rh", "Rh", "Rh", "Rh", "Rh", "Rh", "Rh", "Rh", "Rh", "Rh", "Rh", "Rh", "Rh", "Rh", "Rh", "Rh", "Rh", "Rh", "Rh", "Rh", "Rh", "Rh", "Rh", "Rh", "Rh", "Rh", "Rh", "Rh", "Rh", "Rh", "Rh", "Rh", "Rh", "Rh", "Rh", "Rh", "Rh", "Rh", "Rh", "Rh", "Rh", "Rh", "Rh", "Rh", "Rh", "Rh", "Rh", "Rh", "Rh", "Rh", "Rh", "Rh", "Rh", "Rh", "Rh", "Rh", "Rh", "Rh", "Rh", "Rh", "Rh", "Rh", "Rh", "Pd", "Rh", "Rh", "Rh", "Rh", "Rh", "Rh", "Rh", "Rh", "Rh", "Rh", "Rh", "Rh"], "cell": [[7.5994, 0.0, 0.0], [0.0, 8.496387, 0.0], [1.89985, 0.849639, 19.427952]], "positions": [[7.596737, 0.842215, 15.016401], [1.89777, 2.507093, 16.193015], [7.597591, 4.231918, 16.850243], [7.595238, 1.670104, 17.720465], [1.897565, 3.392136, 18.622503], [9.497027, 0.828275, 19.450996], [1.898676, 1.672841, 0.833601], [3.797721, 3.389322, 1.734472], [3.797666, 0.834809, 2.61641], [1.899055, 2.549886, 3.267276], [1.90904, 8.528999, 4.479278], [1.896237, 2.548938, 13.825299], [3.795551, 4.266668, 13.195347], [7.595646, 1.721578, 12.280128], [1.895199, 3.447171, 11.388002], [1.89486, 0.876585, 10.616802], [7.595261, 2.574479, 9.73423], [1.89626, 4.274209, 8.849426], [1.896939, 1.70442, 8.07692], [3.796515, 3.423603, 7.188013], [7.595667, 0.876198, 6.26914], [1.896534, 2.6016, 5.63954], [1.896627, 5.091261, 15.017614], [3.797182, 6.753419, 16.192345], [1.897572, 8.483576, 16.851664], [1.897732, 5.917033, 17.716656], [3.796575, 7.643053, 18.619604], [3.797394, 5.079624, 19.438593], [3.797471, 5.915715, 0.826689], [5.67625, 7.654626, 1.719341], [5.667432, 5.066828, 2.58533], [3.797355, 6.801421, 3.259419], [3.795824, 4.268247, 4.466869], [3.795616, 6.79898, 13.824284], [5.695575, 8.514659, 13.194714], [1.895623, 5.969123, 12.278882], [3.795701, 7.69519, 11.386856], [3.795615, 5.12388, 10.616427], [1.89692, 6.822337, 9.734394], [3.795958, 8.522517, 8.850833], [3.796018, 5.951089, 8.073348], [5.69278, 7.673708, 7.18906], [1.893885, 5.124456, 6.267737], [3.796221, 6.84796, 5.633792], [3.795109, 0.842505, 15.015879], [5.697254, 2.50602, 16.193056], [3.79684, 4.231774, 16.849749], [3.799697, 1.670152, 17.720841], [5.697455, 3.395189, 18.617692], [5.697654, 0.834976, 19.438471], [5.696286, 1.672747, 0.8335], [7.597206, 3.401973, 1.745788], [7.597633, 0.856338, 2.586278], [5.695915, 2.549531, 3.267332], [5.684155, 8.528054, 4.478562], [5.694986, 2.549963, 13.825312], [7.595605, 4.265652, 13.199063], [3.795951, 1.721332, 12.278762], [5.695942, 3.447192, 11.387588], [5.696298, 0.87664, 10.616857], [3.795655, 2.574809, 9.733819], [5.695857, 4.274133, 8.849367], [5.694903, 1.704283, 8.076626], [7.596311, 3.424181, 7.188541], [3.79652, 0.876193, 6.273734], [5.695791, 2.60192, 5.639366], [5.695123, 5.091038, 15.01586], [7.597617, 6.753754, 16.192252], [5.697198, 8.480878, 16.845519], [5.69751, 5.918763, 17.716053], [7.598158, 7.643196, 18.619677], [7.597738, 5.079639, 19.438829], [7.597288, 5.91374, 0.811619], [1.918588, 7.654483, 1.719464], [1.927705, 5.066772, 2.58488], [7.596714, 6.766556, 3.269571], [7.595974, 4.231664, 4.475662], [7.595472, 6.7985, 13.824425], [1.895916, 8.514392, 13.194853], [5.696368, 5.969042, 12.279021], [7.595069, 7.694885, 11.387086], [7.595387, 5.124566, 10.614446], [5.694104, 6.822267, 9.734457], [7.595859, 8.523533, 8.850344], [7.595784, 5.953896, 8.078029], [1.900306, 7.673969, 7.188725], [5.698395, 5.124593, 6.267977], [7.596062, 6.859992, 5.670097]]}, "relaxed_by_dft_angstrom": {"symbols": ["Rh", "Rh", "Rh", "Rh", "Rh", "Rh", "Rh", "Rh", "Rh", "Rh", "Rh", "Rh", "Rh", "Rh", "Rh", "Rh", "Rh", "Rh", "Rh", "Rh", "Rh", "Rh", "Rh", "Rh", "Rh", "Rh", "Rh", "Rh", "Rh", "Rh", "Rh", "Rh", "Rh", "Rh", "Rh", "Rh", "Rh", "Rh", "Rh", "Rh", "Rh", "Rh", "Rh", "Rh", "Rh", "Rh", "Rh", "Rh", "Rh", "Rh", "Rh", "Rh", "Rh", "Rh", "Rh", "Rh", "Rh", "Rh", "Rh", "Rh", "Rh", "Rh", "Rh", "Rh", "Rh", "Rh", "Rh", "Rh", "Rh", "Rh", "Rh", "Rh", "Rh", "Rh", "Rh", "Pd", "Rh", "Rh", "Rh", "Rh", "Rh", "Rh", "Rh", "Rh", "Rh", "Rh", "Rh", "Rh"], "cell": [[7.5994, 0.0, 0.0], [0.0, 8.496387, 0.0], [1.89985, 0.849639, 19.427952]], "positions": [[7.597811, 0.84058, 15.015865], [1.897531, 2.500595, 16.195633], [7.596544, 4.225498, 16.848389], [7.593656, 1.664574, 17.720147], [1.897143, 3.388556, 18.623453], [9.496554, 0.823383, 19.450591], [1.897642, 1.668432, 0.833955], [3.797009, 3.386218, 1.732602], [3.79721, 0.828836, 2.617138], [1.90007, 2.545379, 3.269858], [1.908195, 8.529094, 4.479166], [1.896034, 2.555611, 13.827573], [3.795926, 4.271019, 13.193532], [7.595861, 1.724393, 12.283348], [1.896071, 3.452555, 11.386962], [1.895488, 0.881482, 10.616783], [7.595748, 2.578706, 9.735489], [1.896261, 4.278993, 8.846467], [1.898032, 1.708392, 8.077008], [3.796475, 3.427991, 7.183877], [7.596237, 0.882087, 6.267806], [1.895465, 2.605824, 5.641111], [1.89652, 5.088603, 15.017166], [3.797083, 6.746772, 16.193565], [1.89709, 8.4791, 16.851176], [1.897151, 5.910757, 17.711931], [3.796247, 7.639248, 18.619339], [3.795695, 5.074893, 19.437251], [3.796927, 5.91115, 0.826408], [5.679739, 7.650337, 1.723902], [5.666072, 5.061341, 2.583749], [3.79709, 6.794766, 3.261712], [3.796985, 4.264225, 4.466088], [3.796011, 6.805163, 13.826137], [5.695944, 8.519559, 13.19498], [1.895561, 5.972429, 12.280909], [3.796331, 7.700278, 11.386613], [3.795862, 5.128855, 10.61566], [1.897742, 6.826287, 9.734618], [3.796425, 8.527277, 8.847966], [3.796523, 5.955142, 8.073518], [5.693983, 7.678774, 7.186133], [1.894654, 5.127606, 6.264228], [3.796486, 6.853501, 5.635546], [3.79438, 0.839987, 15.015147], [5.696835, 2.497552, 16.194432], [3.796828, 4.225267, 16.84875], [3.799967, 1.664403, 17.720327], [5.69694, 3.391331, 18.617029], [5.696936, 0.828446, 19.439994], [5.696278, 1.668444, 0.833916], [7.596827, 3.399643, 1.74532], [7.596826, 0.849104, 2.584671], [5.69414, 2.545383, 3.269867], [5.685566, 8.529255, 4.479776], [5.695539, 2.557894, 13.827941], [7.595954, 4.269856, 13.19756], [3.795798, 1.724431, 12.281715], [5.696095, 3.452032, 11.386628], [5.696536, 0.881207, 10.617271], [3.796388, 2.578707, 9.734913], [5.696583, 4.279229, 8.846322], [5.695, 1.708372, 8.077236], [7.596212, 3.427742, 7.187311], [3.79638, 0.879582, 6.27207], [5.697591, 2.605627, 5.641083], [5.696101, 5.089577, 15.014735], [7.596849, 6.747503, 16.193802], [5.696627, 8.473427, 16.84416], [5.696771, 5.914937, 17.716084], [7.597517, 7.639289, 18.619484], [7.598105, 5.074931, 19.437224], [7.596696, 5.908482, 0.810772], [1.914455, 7.650293, 1.723799], [1.928217, 5.061366, 2.583911], [7.596798, 6.755084, 3.275585], [7.596493, 4.231682, 4.473642], [7.595378, 6.804684, 13.826304], [1.896345, 8.518913, 13.19396], [5.696445, 5.971871, 12.280552], [7.59556, 7.700037, 11.38647], [7.595924, 5.129021, 10.614447], [5.694722, 6.826013, 9.734709], [7.596139, 8.529396, 8.849378], [7.596205, 5.957364, 8.077891], [1.899004, 7.678615, 7.186262], [5.698272, 5.127572, 6.264242], [7.596133, 6.869614, 5.674948]]}}, {"cell": "clean Σ9(221) tilt boundary", "k_mesh": [4, 4, 2], "energy_eV": -615856.3910071611, "stress_GPa": [[0.2942, -0.0, -0.0], [-0.0, -0.4854, -0.0], [-0.0, -0.0, -0.7075]], "total_site_moment_bohr_magnetons": 0.0, "start_made_by": "relaxation in the learned potential PET-OMat", "start_angstrom": {"symbols": ["Rh", "Rh", "Rh", "Rh", "Rh", "Rh", "Rh", "Rh", "Rh", "Rh", "Rh", "Rh", "Rh", "Rh", "Rh", "Rh", "Rh", "Rh", "Rh", "Rh", "Rh", "Rh", "Rh", "Rh", "Rh", "Rh", "Rh", "Rh", "Rh", "Rh", "Rh", "Rh", "Rh", "Rh", "Rh", "Rh", "Rh", "Rh", "Rh", "Rh", "Rh", "Rh", "Rh", "Rh", "Rh", "Rh", "Rh", "Rh", "Rh", "Rh", "Rh", "Rh", "Rh", "Rh", "Rh", "Rh", "Rh", "Rh", "Rh", "Rh", "Rh", "Rh", "Rh", "Rh", "Rh", "Rh", "Rh", "Rh", "Rh", "Rh", "Rh", "Rh", "Rh", "Rh", "Rh", "Rh", "Rh", "Rh", "Rh", "Rh", "Rh", "Rh", "Rh", "Rh", "Rh", "Rh", "Rh", "Rh", "Rh", "Rh", "Rh", "Rh", "Rh", "Rh", "Rh", "Rh"], "cell": [[8.060381, -0.0, -0.0], [-0.0, 8.060381, -0.0], [0.0, 0.0, 20.782022]], "positions": [[3.3586, 7.579174, 16.051456], [4.701997, 1.852554, 16.621307], [3.3586, 4.03587, 17.299337], [4.701997, 6.291034, 17.965432], [3.3586, 0.482644, 18.555604], [4.701997, 2.700612, 19.188815], [3.3586, 4.92499, 19.835748], [4.701997, 7.198304, 20.455529], [0.671807, 1.362302, 0.320441], [2.015203, 3.58027, 0.953652], [0.671807, 5.832261, 1.543824], [2.015203, 0.027043, 2.209919], [0.671807, 2.21036, 2.887949], [2.015203, 4.54412, 3.4578], [0.671807, 6.694467, 4.010562], [2.015203, 2.664277, 5.107683], [2.015203, 5.428828, 15.498694], [3.3586, 1.398637, 14.401573], [2.015203, 3.548984, 13.848811], [3.3586, 5.882744, 13.27896], [2.015203, 8.066061, 12.600929], [3.3586, 2.260843, 11.934835], [2.015203, 4.512834, 11.344663], [3.3586, 6.730802, 10.711452], [2.015203, 0.8948, 10.064519], [3.3586, 3.168114, 9.444737], [2.015203, 5.392493, 8.797804], [3.3586, 7.61046, 8.164593], [2.015203, 1.80207, 7.574421], [3.3586, 4.057234, 6.908327], [2.015203, 6.240551, 6.230296], [3.3586, 0.51393, 5.660445], [6.045394, 7.579174, 16.051456], [7.388791, 1.852554, 16.621307], [6.045394, 4.03587, 17.299337], [7.388791, 6.291034, 17.965432], [6.045394, 0.482644, 18.555604], [7.388791, 2.700612, 19.188815], [6.045394, 4.92499, 19.835748], [7.388791, 7.198304, 20.455529], [3.3586, 1.362302, 0.320441], [4.701997, 3.58027, 0.953652], [3.3586, 5.832261, 1.543824], [4.701997, 0.027043, 2.209919], [3.3586, 2.21036, 2.887949], [4.701997, 4.54412, 3.4578], [3.3586, 6.694467, 4.010562], [4.701997, 2.664277, 5.107683], [4.701997, 5.428828, 15.498694], [6.045394, 1.398637, 14.401573], [4.701997, 3.548984, 13.848811], [6.045394, 5.882744, 13.27896], [4.701997, 8.066061, 12.600929], [6.045394, 2.260843, 11.934835], [4.701997, 4.512834, 11.344663], [6.045394, 6.730802, 10.711452], [4.701997, 0.8948, 10.064519], [6.045394, 3.168114, 9.444737], [4.701997, 5.392493, 8.797804], [6.045394, 7.61046, 8.164593], [4.701997, 1.80207, 7.574421], [6.045394, 4.057234, 6.908327], [4.701997, 6.240551, 6.230296], [6.045394, 0.51393, 5.660445], [0.671807, 7.579174, 16.051456], [2.015203, 1.852554, 16.621307], [0.671807, 4.03587, 17.299337], [2.015203, 6.291034, 17.965432], [0.671807, 0.482644, 18.555604], [2.015203, 2.700612, 19.188815], [0.671807, 4.92499, 19.835748], [2.015203, 7.198304, 20.455529], [6.045394, 1.362302, 0.320441], [7.388791, 3.58027, 0.953652], [6.045394, 5.832261, 1.543824], [7.388791, 0.027043, 2.209919], [6.045394, 2.21036, 2.887949], [7.388791, 4.54412, 3.4578], [6.045394, 6.694467, 4.010562], [7.388791, 2.664277, 5.107683], [7.388791, 5.428828, 15.498694], [0.671807, 1.398637, 14.401573], [7.388791, 3.548984, 13.848811], [0.671807, 5.882744, 13.27896], [7.388791, 8.066061, 12.600929], [0.671807, 2.260843, 11.934835], [7.388791, 4.512834, 11.344663], [0.671807, 6.730802, 10.711452], [7.388791, 0.8948, 10.064519], [0.671807, 3.168114, 9.444737], [7.388791, 5.392493, 8.797804], [0.671807, 7.61046, 8.164593], [7.388791, 1.80207, 7.574421], [0.671807, 4.057234, 6.908327], [7.388791, 6.240551, 6.230296], [0.671807, 0.51393, 5.660445]]}, "relaxed_by_dft_angstrom": {"symbols": ["Rh", "Rh", "Rh", "Rh", "Rh", "Rh", "Rh", "Rh", "Rh", "Rh", "Rh", "Rh", "Rh", "Rh", "Rh", "Rh", "Rh", "Rh", "Rh", "Rh", "Rh", "Rh", "Rh", "Rh", "Rh", "Rh", "Rh", "Rh", "Rh", "Rh", "Rh", "Rh", "Rh", "Rh", "Rh", "Rh", "Rh", "Rh", "Rh", "Rh", "Rh", "Rh", "Rh", "Rh", "Rh", "Rh", "Rh", "Rh", "Rh", "Rh", "Rh", "Rh", "Rh", "Rh", "Rh", "Rh", "Rh", "Rh", "Rh", "Rh", "Rh", "Rh", "Rh", "Rh", "Rh", "Rh", "Rh", "Rh", "Rh", "Rh", "Rh", "Rh", "Rh", "Rh", "Rh", "Rh", "Rh", "Rh", "Rh", "Rh", "Rh", "Rh", "Rh", "Rh", "Rh", "Rh", "Rh", "Rh", "Rh", "Rh", "Rh", "Rh", "Rh", "Rh", "Rh", "Rh"], "cell": [[8.060381, 0.0, 0.0], [0.0, 8.060381, 0.0], [0.0, 0.0, 20.782022]], "positions": [[3.3586, 7.581341, 16.048625], [4.701997, 1.863163, 16.630248], [3.3586, 4.046292, 17.308897], [4.701997, 6.29341, 17.966564], [3.3586, 0.483321, 18.555436], [4.701997, 2.701338, 19.191984], [3.3586, 4.923671, 19.841101], [4.701997, 7.199623, 20.450177], [0.671807, 1.361575, 0.317271], [2.015203, 3.579593, 0.95382], [0.671807, 5.829884, 1.542692], [2.015203, 0.016621, 2.200359], [0.671807, 2.199751, 2.879008], [2.015203, 4.541954, 3.460631], [0.671807, 6.699629, 4.013869], [2.015203, 2.669439, 5.104376], [2.015203, 5.423666, 15.495387], [3.3586, 1.393475, 14.40488], [2.015203, 3.551151, 13.851642], [3.3586, 5.893353, 13.270019], [2.015203, 8.076483, 12.59137], [3.3586, 2.26322, 11.933703], [2.015203, 4.513511, 11.344831], [3.3586, 6.731529, 10.708282], [2.015203, 0.893481, 10.059166], [3.3586, 3.169433, 9.45009], [2.015203, 5.391766, 8.800973], [3.3586, 7.609784, 8.164425], [2.015203, 1.799694, 7.575553], [3.3586, 4.046812, 6.917886], [2.015203, 6.229941, 6.239237], [3.3586, 0.511763, 5.657614], [6.045394, 7.581341, 16.048625], [7.388791, 1.863163, 16.630248], [6.045394, 4.046292, 17.308897], [7.388791, 6.29341, 17.966564], [6.045394, 0.483321, 18.555436], [7.388791, 2.701338, 19.191984], [6.045394, 4.923671, 19.841101], [7.388791, 7.199623, 20.450177], [3.3586, 1.361575, 0.317271], [4.701997, 3.579593, 0.95382], [3.3586, 5.829884, 1.542692], [4.701997, 0.016621, 2.200359], [3.3586, 2.199751, 2.879008], [4.701997, 4.541954, 3.460631], [3.3586, 6.699629, 4.013869], [4.701997, 2.669439, 5.104376], [4.701997, 5.423666, 15.495387], [6.045394, 1.393475, 14.40488], [4.701997, 3.551151, 13.851642], [6.045394, 5.893353, 13.270019], [4.701997, 8.076483, 12.59137], [6.045394, 2.26322, 11.933703], [4.701997, 4.513511, 11.344831], [6.045394, 6.731529, 10.708282], [4.701997, 0.893481, 10.059166], [6.045394, 3.169433, 9.45009], [4.701997, 5.391766, 8.800973], [6.045394, 7.609784, 8.164425], [4.701997, 1.799694, 7.575553], [6.045394, 4.046812, 6.917886], [4.701997, 6.229941, 6.239237], [6.045394, 0.511763, 5.657614], [0.671807, 7.581341, 16.048625], [2.015203, 1.863163, 16.630248], [0.671807, 4.046292, 17.308897], [2.015203, 6.29341, 17.966564], [0.671807, 0.483321, 18.555436], [2.015203, 2.701338, 19.191984], [0.671807, 4.923671, 19.841101], [2.015203, 7.199623, 20.450177], [6.045394, 1.361575, 0.317271], [7.388791, 3.579593, 0.95382], [6.045394, 5.829884, 1.542692], [7.388791, 0.016621, 2.200359], [6.045394, 2.199751, 2.879008], [7.388791, 4.541954, 3.460631], [6.045394, 6.699629, 4.013869], [7.388791, 2.669439, 5.104376], [7.388791, 5.423666, 15.495387], [0.671807, 1.393475, 14.40488], [7.388791, 3.551151, 13.851642], [0.671807, 5.893353, 13.270019], [7.388791, 8.076483, 12.59137], [0.671807, 2.26322, 11.933703], [7.388791, 4.513511, 11.344831], [0.671807, 6.731529, 10.708282], [7.388791, 0.893481, 10.059166], [0.671807, 3.169433, 9.45009], [7.388791, 5.391766, 8.800973], [0.671807, 7.609784, 8.164425], [7.388791, 1.799694, 7.575553], [0.671807, 4.046812, 6.917886], [7.388791, 6.229941, 6.239237], [0.671807, 0.511763, 5.657614]]}}, {"cell": "Σ9(221) tilt boundary with one Pd", "site": "in place of one Rh, 0.0 Å from site 3, with like sites only 2.69 Å apart, 12 neighbours at 2.66–3.21 Å and the next at 3.70", "energy_from_the_grain_eV": -0.172, "k_mesh": [4, 4, 2], "energy_eV": -616426.7163363885, "stress_GPa": [[0.0513, -0.0, -0.0], [-0.0, -0.5902, -0.2117], [-0.0, -0.2117, -1.0252]], "total_site_moment_bohr_magnetons": 0.0, "start_made_by": "relaxation in the learned potential PET-OMat", "start_angstrom": {"symbols": ["Rh", "Pd", "Rh", "Rh", "Rh", "Rh", "Rh", "Rh", "Rh", "Rh", "Rh", "Rh", "Rh", "Rh", "Rh", "Rh", "Rh", "Rh", "Rh", "Rh", "Rh", "Rh", "Rh", "Rh", "Rh", "Rh", "Rh", "Rh", "Rh", "Rh", "Rh", "Rh", "Rh", "Rh", "Rh", "Rh", "Rh", "Rh", "Rh", "Rh", "Rh", "Rh", "Rh", "Rh", "Rh", "Rh", "Rh", "Rh", "Rh", "Rh", "Rh", "Rh", "Rh", "Rh", "Rh", "Rh", "Rh", "Rh", "Rh", "Rh", "Rh", "Rh", "Rh", "Rh", "Rh", "Rh", "Rh", "Rh", "Rh", "Rh", "Rh", "Rh", "Rh", "Rh", "Rh", "Rh", "Rh", "Rh", "Rh", "Rh", "Rh", "Rh", "Rh", "Rh", "Rh", "Rh", "Rh", "Rh", "Rh", "Rh", "Rh", "Rh", "Rh", "Rh", "Rh", "Rh"], "cell": [[8.060381, 0.0, 0.0], [0.0, 8.060381, 0.0], [0.0, 0.0, 20.782022]], "positions": [[3.354934, 7.583733, 16.050513], [4.702941, 1.895635, 16.617976], [3.346338, 4.083648, 17.335288], [4.702941, 6.314584, 17.972348], [3.350529, 0.491424, 18.577288], [4.702941, 2.720098, 19.220577], [3.359239, 4.94004, 19.853107], [4.702941, 7.212937, 20.459929], [0.672751, 1.374254, 0.32466], [2.01567, 3.592362, 0.962238], [0.672751, 5.843422, 1.546554], [2.016168, 0.027761, 2.209717], [0.672751, 2.211601, 2.881374], [2.015948, 4.550777, 3.472789], [0.672751, 6.707749, 4.018189], [2.01551, 2.665614, 5.107116], [2.017511, 5.438255, 15.497202], [3.347225, 1.365962, 14.389572], [2.017834, 3.544883, 13.868574], [3.360254, 5.882019, 13.268325], [2.016843, 8.069045, 12.586014], [3.358948, 2.260372, 11.931505], [2.016007, 4.507968, 11.348444], [3.359475, 6.724667, 10.706355], [2.015642, 0.890477, 10.059844], [3.359134, 3.1661, 9.451067], [2.015956, 5.387017, 8.800979], [3.359261, 7.606372, 8.167359], [2.015967, 1.797142, 7.578821], [3.359842, 4.043344, 6.91912], [2.016013, 6.226178, 6.241394], [3.359522, 0.51129, 5.665354], [6.050948, 7.583733, 16.050513], [7.412408, 1.883667, 16.630307], [6.059544, 4.083648, 17.335288], [7.389423, 6.307167, 17.976242], [6.055353, 0.491424, 18.577288], [7.386303, 2.714987, 19.197542], [6.046643, 4.94004, 19.853107], [7.390449, 7.211766, 20.461151], [3.358673, 1.373837, 0.326314], [4.702941, 3.592095, 0.960859], [3.359193, 5.84113, 1.55299], [4.702941, 0.027868, 2.208752], [3.359094, 2.210805, 2.883797], [4.702941, 4.54865, 3.466193], [3.360157, 6.707913, 4.020023], [4.702941, 2.667053, 5.107474], [4.702941, 5.423815, 15.499684], [6.058657, 1.365962, 14.389572], [4.702941, 3.540086, 13.851467], [6.045628, 5.882019, 13.268325], [4.702941, 8.070549, 12.590127], [6.046935, 2.260372, 11.931505], [4.702941, 4.507708, 11.344066], [6.046408, 6.724667, 10.706355], [4.702941, 0.889083, 10.0602], [6.046748, 3.1661, 9.451067], [4.702941, 5.387594, 8.802109], [6.046621, 7.606372, 8.167359], [4.702941, 1.79695, 7.578616], [6.046041, 4.043344, 6.91912], [4.702941, 6.227448, 6.242681], [6.04636, 0.51129, 5.665354], [0.672751, 7.595245, 16.063308], [1.993475, 1.883667, 16.630307], [0.672751, 4.06444, 17.314713], [2.016459, 6.307167, 17.976242], [0.672751, 0.493823, 18.562177], [2.01958, 2.714987, 19.197542], [0.672751, 4.934024, 19.850772], [2.015433, 7.211766, 20.461151], [6.04721, 1.373837, 0.326314], [7.390213, 3.592362, 0.962238], [6.04669, 5.84113, 1.55299], [7.389715, 0.027761, 2.209717], [6.046789, 2.210805, 2.883797], [7.389934, 4.550777, 3.472789], [6.045726, 6.707913, 4.020023], [7.390373, 2.665614, 5.107116], [7.388371, 5.438255, 15.497202], [0.672751, 1.381368, 14.400368], [7.388049, 3.544883, 13.868574], [0.672751, 5.885124, 13.267578], [7.389039, 8.069045, 12.586014], [0.672751, 2.261289, 11.93618], [7.389875, 4.507968, 11.348444], [0.672751, 6.727501, 10.711656], [7.39024, 0.890477, 10.059844], [0.672751, 3.166496, 9.45279], [7.389926, 5.387017, 8.800979], [0.672751, 7.605309, 8.167412], [7.389915, 1.797142, 7.578821], [0.672751, 4.043397, 6.920115], [7.389869, 6.226178, 6.241394], [0.672751, 0.51042, 5.66554]]}, "relaxed_by_dft_angstrom": {"symbols": ["Rh", "Pd", "Rh", "Rh", "Rh", "Rh", "Rh", "Rh", "Rh", "Rh", "Rh", "Rh", "Rh", "Rh", "Rh", "Rh", "Rh", "Rh", "Rh", "Rh", "Rh", "Rh", "Rh", "Rh", "Rh", "Rh", "Rh", "Rh", "Rh", "Rh", "Rh", "Rh", "Rh", "Rh", "Rh", "Rh", "Rh", "Rh", "Rh", "Rh", "Rh", "Rh", "Rh", "Rh", "Rh", "Rh", "Rh", "Rh", "Rh", "Rh", "Rh", "Rh", "Rh", "Rh", "Rh", "Rh", "Rh", "Rh", "Rh", "Rh", "Rh", "Rh", "Rh", "Rh", "Rh", "Rh", "Rh", "Rh", "Rh", "Rh", "Rh", "Rh", "Rh", "Rh", "Rh", "Rh", "Rh", "Rh", "Rh", "Rh", "Rh", "Rh", "Rh", "Rh", "Rh", "Rh", "Rh", "Rh", "Rh", "Rh", "Rh", "Rh", "Rh", "Rh", "Rh", "Rh"], "cell": [[8.060381, 0.0, 0.0], [0.0, 8.060381, 0.0], [0.0, 0.0, 20.782022]], "positions": [[3.355304, 7.588995, 16.055897], [4.702941, 1.900523, 16.613455], [3.347461, 4.083931, 17.33247], [4.702941, 6.318727, 17.974287], [3.351925, 0.493943, 18.576881], [4.702941, 2.721299, 19.219264], [3.3594, 4.940532, 19.851754], [4.702941, 7.213458, 20.460518], [0.672751, 1.377021, 0.32619], [2.015439, 3.594035, 0.961863], [0.672751, 5.845997, 1.546532], [2.016186, 0.030374, 2.21183], [0.672751, 2.213876, 2.882319], [2.01632, 4.550962, 3.471514], [0.672751, 6.706048, 4.018564], [2.015728, 2.667424, 5.107443], [2.017406, 5.442361, 15.495823], [3.345964, 1.361101, 14.387287], [2.017543, 3.539914, 13.872151], [3.360627, 5.876787, 13.267303], [2.016843, 8.062958, 12.586032], [3.358891, 2.259061, 11.934159], [2.015715, 4.503692, 11.348495], [3.359173, 6.721563, 10.707205], [2.015745, 0.888776, 10.060714], [3.359102, 3.164456, 9.450015], [2.016084, 5.38636, 8.800676], [3.359546, 7.606357, 8.167984], [2.015955, 1.796192, 7.578515], [3.360128, 4.04427, 6.918981], [2.016158, 6.226425, 6.24089], [3.359645, 0.51248, 5.664337], [6.050579, 7.588995, 16.055897], [7.409388, 1.888253, 16.624021], [6.058421, 4.083931, 17.33247], [7.390351, 6.309807, 17.976067], [6.053958, 0.493943, 18.576881], [7.386228, 2.715202, 19.196645], [6.046483, 4.940532, 19.851754], [7.389973, 7.212879, 20.461026], [3.358401, 1.375202, 0.327391], [4.702941, 3.594518, 0.962364], [3.358099, 5.843615, 1.552702], [4.702941, 0.030003, 2.208722], [3.359242, 2.212514, 2.884095], [4.702941, 4.547943, 3.463491], [3.360846, 6.706913, 4.020226], [4.702941, 2.668825, 5.107581], [4.702941, 5.428704, 15.500402], [6.059918, 1.361101, 14.387287], [4.702941, 3.536119, 13.856557], [6.045255, 5.876787, 13.267303], [4.702941, 8.065273, 12.590324], [6.046992, 2.259061, 11.934159], [4.702941, 4.504056, 11.344587], [6.04671, 6.721563, 10.707205], [4.702941, 0.888463, 10.062188], [6.04678, 3.164456, 9.450015], [4.702941, 5.386526, 8.802453], [6.046337, 7.606357, 8.167984], [4.702941, 1.795957, 7.578674], [6.045754, 4.04427, 6.918981], [4.702941, 6.227701, 6.242527], [6.046238, 0.51248, 5.664337], [0.672751, 7.596919, 16.065329], [1.996494, 1.888253, 16.624021], [0.672751, 4.065379, 17.313579], [2.015532, 6.309807, 17.976067], [0.672751, 0.495899, 18.56554], [2.019655, 2.715202, 19.196645], [0.672751, 4.934638, 19.849854], [2.015909, 7.212879, 20.461026], [6.047482, 1.375202, 0.327391], [7.390443, 3.594035, 0.961863], [6.047784, 5.843615, 1.552702], [7.389696, 0.030374, 2.21183], [6.04664, 2.212514, 2.884095], [7.389563, 4.550962, 3.471514], [6.045037, 6.706913, 4.020226], [7.390154, 2.667424, 5.107443], [7.388477, 5.442361, 15.495823], [0.672751, 1.375549, 14.398524], [7.38834, 3.539914, 13.872151], [0.672751, 5.878887, 13.266133], [7.389039, 8.062958, 12.586032], [0.672751, 2.259663, 11.9374], [7.390167, 4.503692, 11.348495], [0.672751, 6.724932, 10.713069], [7.390137, 0.888776, 10.060714], [0.672751, 3.164961, 9.451775], [7.389798, 5.38636, 8.800676], [0.672751, 7.604777, 8.167492], [7.389927, 1.796192, 7.578515], [0.672751, 4.043927, 6.920269], [7.389724, 6.226425, 6.24089], [0.672751, 0.511822, 5.664397]]}}, {"cell": "Σ9(221) tilt boundary with one Pd", "site": "in place of one Rh, 0.0 Å from site 2, with like sites only 2.69 Å apart, 10 neighbours at 2.51–2.75 Å and the next at 3.24", "energy_from_the_grain_eV": -0.136, "k_mesh": [4, 4, 2], "energy_eV": -616426.6809367052, "stress_GPa": [[0.1755, -0.0, -0.0], [-0.0, -0.8044, 0.1515], [-0.0, 0.1515, -0.9359]], "total_site_moment_bohr_magnetons": 0.0, "start_made_by": "relaxation in the learned potential PET-OMat", "start_angstrom": {"symbols": ["Rh", "Rh", "Rh", "Rh", "Rh", "Rh", "Rh", "Rh", "Rh", "Rh", "Rh", "Rh", "Rh", "Rh", "Rh", "Rh", "Rh", "Rh", "Rh", "Rh", "Rh", "Rh", "Rh", "Rh", "Rh", "Rh", "Rh", "Rh", "Rh", "Rh", "Rh", "Rh", "Rh", "Rh", "Rh", "Rh", "Rh", "Rh", "Rh", "Rh", "Rh", "Rh", "Rh", "Rh", "Rh", "Rh", "Rh", "Rh", "Rh", "Rh", "Rh", "Rh", "Rh", "Rh", "Rh", "Rh", "Rh", "Rh", "Rh", "Rh", "Rh", "Rh", "Rh", "Rh", "Pd", "Rh", "Rh", "Rh", "Rh", "Rh", "Rh", "Rh", "Rh", "Rh", "Rh", "Rh", "Rh", "Rh", "Rh", "Rh", "Rh", "Rh", "Rh", "Rh", "Rh", "Rh", "Rh", "Rh", "Rh", "Rh", "Rh", "Rh", "Rh", "Rh", "Rh", "Rh"], "cell": [[8.060381, 0.0, 0.0], [0.0, 8.060381, 0.0], [0.0, 0.0, 20.782022]], "positions": [[3.375619, 7.568852, 16.03944], [4.702941, 1.844519, 16.646687], [3.358153, 4.031638, 17.315747], [4.702941, 6.28021, 17.972304], [3.354862, 0.471789, 18.557683], [4.702941, 2.690506, 19.201061], [3.359895, 4.917519, 19.8513], [4.702941, 7.194939, 20.455409], [0.672751, 1.358496, 0.329649], [2.016843, 3.575974, 0.963922], [0.672751, 5.826439, 1.551009], [2.016801, 0.013567, 2.208085], [0.672751, 2.197682, 2.883476], [2.016499, 4.543369, 3.467329], [0.672751, 6.700044, 4.020973], [2.016, 2.674298, 5.109729], [2.013773, 5.391505, 15.504416], [3.358442, 1.414962, 14.415374], [2.022094, 3.571425, 13.829098], [3.35782, 5.916005, 13.287013], [2.013299, 8.096103, 12.60104], [3.360986, 2.273717, 11.931398], [2.018457, 4.532573, 11.340893], [3.358619, 6.74907, 10.715398], [2.01598, 0.905824, 10.060703], [3.360106, 3.182511, 9.451936], [2.016575, 5.405175, 8.804249], [3.359573, 7.621153, 8.167619], [2.01632, 1.810278, 7.578869], [3.359593, 4.056813, 6.921051], [2.016477, 6.239984, 6.245275], [3.359625, 0.518048, 5.660199], [6.030264, 7.568852, 16.03944], [7.383389, 1.863448, 16.645442], [6.047729, 4.031638, 17.315747], [7.382112, 6.27475, 17.983347], [6.05102, 0.471789, 18.557683], [7.389206, 2.693046, 19.203476], [6.045988, 4.917519, 19.8513], [7.389974, 7.194363, 20.457857], [3.35978, 1.356701, 0.326013], [4.702941, 3.579192, 0.954869], [3.35974, 5.826975, 1.550823], [4.702941, 0.014316, 2.205652], [3.360445, 2.194993, 2.888315], [4.702941, 4.541713, 3.465621], [3.36006, 6.699675, 4.02036], [4.702941, 2.674893, 5.109985], [4.702941, 5.403248, 15.506251], [6.04744, 1.414962, 14.415374], [4.702941, 3.567768, 13.83663], [6.048063, 5.916005, 13.287013], [4.702941, 8.095647, 12.597351], [6.044897, 2.273717, 11.931398], [4.702941, 4.532591, 11.347095], [6.047263, 6.74907, 10.715398], [4.702941, 0.905108, 10.06083], [6.045777, 3.182511, 9.451936], [4.702941, 5.405268, 8.805918], [6.04631, 7.621153, 8.167619], [4.702941, 1.80951, 7.578557], [6.046289, 4.056813, 6.921051], [4.702941, 6.23961, 6.245556], [6.046257, 0.518048, 5.660199], [0.672751, 7.597332, 16.011375], [2.022494, 1.863448, 16.645442], [0.672751, 4.043062, 17.323016], [2.02377, 6.27475, 17.983347], [0.672751, 0.477055, 18.584258], [2.016676, 2.693046, 19.203476], [0.672751, 4.919315, 19.849754], [2.015908, 7.194363, 20.457857], [6.046102, 1.356701, 0.326013], [7.389039, 3.575974, 0.963922], [6.046143, 5.826975, 1.550823], [7.389081, 0.013567, 2.208085], [6.045437, 2.194993, 2.888315], [7.389383, 4.543369, 3.467329], [6.045822, 6.699675, 4.02036], [7.389882, 2.674298, 5.109729], [7.392109, 5.391505, 15.504416], [0.672751, 1.45727, 14.401817], [7.383789, 3.571425, 13.829098], [0.672751, 5.904615, 13.271228], [7.392584, 8.096103, 12.60104], [0.672751, 2.281859, 11.926259], [7.387426, 4.532573, 11.340893], [0.672751, 6.749258, 10.712943], [7.389903, 0.905824, 10.060703], [0.672751, 3.183061, 9.449961], [7.389307, 5.405175, 8.804249], [0.672751, 7.62107, 8.167033], [7.389563, 1.810278, 7.578869], [0.672751, 4.057316, 6.918992], [7.389405, 6.239984, 6.245275], [0.672751, 0.517941, 5.660812]]}, "relaxed_by_dft_angstrom": {"symbols": ["Rh", "Rh", "Rh", "Rh", "Rh", "Rh", "Rh", "Rh", "Rh", "Rh", "Rh", "Rh", "Rh", "Rh", "Rh", "Rh", "Rh", "Rh", "Rh", "Rh", "Rh", "Rh", "Rh", "Rh", "Rh", "Rh", "Rh", "Rh", "Rh", "Rh", "Rh", "Rh", "Rh", "Rh", "Rh", "Rh", "Rh", "Rh", "Rh", "Rh", "Rh", "Rh", "Rh", "Rh", "Rh", "Rh", "Rh", "Rh", "Rh", "Rh", "Rh", "Rh", "Rh", "Rh", "Rh", "Rh", "Rh", "Rh", "Rh", "Rh", "Rh", "Rh", "Rh", "Rh", "Pd", "Rh", "Rh", "Rh", "Rh", "Rh", "Rh", "Rh", "Rh", "Rh", "Rh", "Rh", "Rh", "Rh", "Rh", "Rh", "Rh", "Rh", "Rh", "Rh", "Rh", "Rh", "Rh", "Rh", "Rh", "Rh", "Rh", "Rh", "Rh", "Rh", "Rh", "Rh"], "cell": [[8.060381, 0.0, 0.0], [0.0, 8.060381, 0.0], [0.0, 0.0, 20.782022]], "positions": [[3.375594, 7.569139, 16.04489], [4.702941, 1.847664, 16.64134], [3.358652, 4.031343, 17.314796], [4.702941, 6.27908, 17.971546], [3.354209, 0.471629, 18.557692], [4.702941, 2.690206, 19.198663], [3.359657, 4.917295, 19.849528], [4.702941, 7.194544, 20.455897], [0.672751, 1.358392, 0.330782], [2.017172, 3.57455, 0.963705], [0.672751, 5.826407, 1.549372], [2.017032, 0.01262, 2.20947], [0.672751, 2.196675, 2.885995], [2.015955, 4.541383, 3.46257], [0.672751, 6.697375, 4.021301], [2.016237, 2.678748, 5.111073], [2.012846, 5.397626, 15.501434], [3.359994, 1.410744, 14.413733], [2.024909, 3.568362, 13.834211], [3.357118, 5.913516, 13.283241], [2.013293, 8.09302, 12.601804], [3.362368, 2.274891, 11.9304], [2.018754, 4.530249, 11.339995], [3.358636, 6.748707, 10.71566], [2.014614, 0.90726, 10.062428], [3.360692, 3.182672, 9.451382], [2.016298, 5.406742, 8.803698], [3.359444, 7.6236, 8.16794], [2.016016, 1.811924, 7.578486], [3.359893, 4.061028, 6.921568], [2.016139, 6.243975, 6.2465], [3.359797, 0.520882, 5.656939], [6.030288, 7.569139, 16.04489], [7.387066, 1.860987, 16.640863], [6.04723, 4.031343, 17.314796], [7.38245, 6.274642, 17.983731], [6.051673, 0.471629, 18.557692], [7.388628, 2.692869, 19.201349], [6.046225, 4.917295, 19.849528], [7.389082, 7.193741, 20.460027], [3.360419, 1.355831, 0.325542], [4.702941, 3.577215, 0.955085], [3.359991, 5.825929, 1.550634], [4.702941, 0.013787, 2.207152], [3.360276, 2.193111, 2.890886], [4.702941, 4.539759, 3.463738], [3.359809, 6.69624, 4.021177], [4.702941, 2.678814, 5.111761], [4.702941, 5.408793, 15.502183], [6.045889, 1.410744, 14.413733], [4.702941, 3.563394, 13.843762], [6.048764, 5.913516, 13.283241], [4.702941, 8.092605, 12.59733], [6.043515, 2.274891, 11.9304], [4.702941, 4.530343, 11.347683], [6.047247, 6.748707, 10.71566], [4.702941, 0.905887, 10.061464], [6.045191, 3.182672, 9.451382], [4.702941, 5.407203, 8.806071], [6.046439, 7.6236, 8.16794], [4.702941, 1.810444, 7.577671], [6.045989, 4.061028, 6.921568], [4.702941, 6.244118, 6.246679], [6.046086, 0.520882, 5.656939], [0.672751, 7.59766, 16.025637], [2.018817, 1.860987, 16.640863], [0.672751, 4.041292, 17.31927], [2.023433, 6.274642, 17.983731], [0.672751, 0.477443, 18.588616], [2.017255, 2.692869, 19.201349], [0.672751, 4.91631, 19.848825], [2.0168, 7.193741, 20.460027], [6.045463, 1.355831, 0.325542], [7.38871, 3.57455, 0.963705], [6.045892, 5.825929, 1.550634], [7.388851, 0.01262, 2.20947], [6.045607, 2.193111, 2.890886], [7.389927, 4.541383, 3.46257], [6.046073, 6.69624, 4.021177], [7.389645, 2.678748, 5.111073], [7.393037, 5.397626, 15.501434], [0.672751, 1.452497, 14.399611], [7.380974, 3.568362, 13.834211], [0.672751, 5.900659, 13.267715], [7.39259, 8.09302, 12.601804], [0.672751, 2.286626, 11.931951], [7.387128, 4.530249, 11.339995], [0.672751, 6.748041, 10.71261], [7.391269, 0.90726, 10.062428], [0.672751, 3.18334, 9.449886], [7.389585, 5.406742, 8.803698], [0.672751, 7.62391, 8.167737], [7.389867, 1.811924, 7.578486], [0.672751, 4.061323, 6.918806], [7.389744, 6.243975, 6.2465], [0.672751, 0.520742, 5.65829]]}}, {"cell": "Σ9(221) tilt boundary with one Pd", "site": "in place of one Rh, 0.0 Å from site 4, with like sites only 2.69 Å apart, 11 neighbours at 2.65–2.75 Å and the next at 3.71", "energy_from_the_grain_eV": -0.091, "k_mesh": [4, 4, 2], "energy_eV": -616426.6361994763, "stress_GPa": [[0.0142, -0.0, -0.0], [-0.0, -0.7703, 0.0415], [-0.0, 0.0415, -0.8906]], "total_site_moment_bohr_magnetons": 0.0, "start_made_by": "relaxation in the learned potential PET-OMat", "start_angstrom": {"symbols": ["Rh", "Rh", "Rh", "Rh", "Rh", "Rh", "Rh", "Rh", "Rh", "Rh", "Rh", "Rh", "Rh", "Rh", "Rh", "Rh", "Rh", "Rh", "Rh", "Rh", "Rh", "Rh", "Rh", "Rh", "Rh", "Rh", "Rh", "Rh", "Rh", "Rh", "Rh", "Rh", "Rh", "Rh", "Rh", "Rh", "Rh", "Rh", "Rh", "Rh", "Rh", "Rh", "Rh", "Rh", "Rh", "Rh", "Rh", "Rh", "Rh", "Rh", "Rh", "Rh", "Rh", "Rh", "Rh", "Rh", "Rh", "Rh", "Rh", "Rh", "Rh", "Rh", "Rh", "Rh", "Rh", "Rh", "Pd", "Rh", "Rh", "Rh", "Rh", "Rh", "Rh", "Rh", "Rh", "Rh", "Rh", "Rh", "Rh", "Rh", "Rh", "Rh", "Rh", "Rh", "Rh", "Rh", "Rh", "Rh", "Rh", "Rh", "Rh", "Rh", "Rh", "Rh", "Rh", "Rh"], "cell": [[8.060381, 0.0, 0.0], [0.0, 8.060381, 0.0], [0.0, 0.0, 20.782022]], "positions": [[3.360032, 7.595483, 16.057858], [4.702941, 1.863873, 16.635433], [3.384636, 4.051346, 17.310106], [4.702941, 6.296985, 17.972817], [3.358595, 0.481682, 18.568171], [4.702941, 2.699131, 19.19631], [3.355463, 4.928496, 19.84446], [4.702941, 7.202487, 20.46035], [0.672751, 1.3685, 0.324901], [2.016449, 3.586312, 0.960738], [0.672751, 5.837611, 1.557219], [2.017203, 0.024766, 2.20962], [0.672751, 2.207068, 2.884221], [2.017021, 4.547647, 3.472435], [0.672751, 6.704922, 4.019163], [2.016225, 2.669303, 5.10936], [2.033104, 5.448119, 15.482918], [3.361199, 1.399927, 14.40586], [2.016598, 3.557152, 13.854792], [3.358858, 5.895038, 13.265242], [2.015858, 8.080868, 12.595628], [3.359005, 2.266287, 11.936411], [2.015662, 4.514778, 11.344686], [3.359082, 6.73518, 10.710905], [2.016076, 0.896325, 10.063407], [3.359587, 3.171605, 9.45259], [2.016135, 5.394264, 8.803966], [3.359418, 7.612151, 8.16768], [2.016114, 1.801261, 7.580106], [3.359507, 4.048463, 6.921423], [2.016248, 6.231424, 6.24303], [3.359593, 0.513902, 5.663281], [6.045851, 7.595483, 16.057858], [7.376725, 1.83343, 16.640885], [6.021247, 4.051346, 17.310106], [7.382492, 6.307312, 17.976349], [6.047287, 0.481682, 18.568171], [7.38235, 2.704386, 19.207087], [6.050419, 4.928496, 19.84446], [7.390527, 7.203526, 20.461063], [3.357336, 1.3704, 0.32323], [4.702941, 3.586675, 0.959761], [3.359638, 5.833863, 1.551131], [4.702941, 0.024814, 2.200202], [3.359819, 2.205443, 2.88544], [4.702941, 4.548119, 3.468986], [3.360383, 6.70578, 4.019121], [4.702941, 2.670133, 5.108993], [4.702941, 5.439838, 15.494123], [6.044684, 1.399927, 14.40586], [4.702941, 3.558786, 13.852118], [6.047025, 5.895038, 13.265242], [4.702941, 8.079946, 12.594139], [6.046877, 2.266287, 11.936411], [4.702941, 4.516942, 11.347133], [6.0468, 6.73518, 10.710905], [4.702941, 0.896516, 10.062915], [6.046296, 3.171605, 9.45259], [4.702941, 5.394381, 8.804279], [6.046465, 7.612151, 8.16768], [4.702941, 1.801523, 7.579974], [6.046375, 4.048463, 6.921423], [4.702941, 6.231356, 6.243005], [6.04629, 0.513902, 5.663281], [0.672751, 7.577558, 16.058364], [2.029158, 1.83343, 16.640885], [0.672751, 4.040014, 17.274004], [2.02339, 6.307312, 17.976349], [0.672751, 0.490665, 18.566239], [2.023532, 2.704386, 19.207087], [0.672751, 4.937891, 19.868848], [2.015355, 7.203526, 20.461063], [6.048546, 1.3704, 0.32323], [7.389433, 3.586312, 0.960738], [6.046244, 5.833863, 1.551131], [7.38868, 0.024766, 2.20962], [6.046064, 2.205443, 2.88544], [7.388861, 4.547647, 3.472435], [6.0455, 6.70578, 4.019121], [7.389658, 2.669303, 5.10936], [7.372778, 5.448119, 15.482918], [0.672751, 1.396436, 14.41597], [7.389285, 3.557152, 13.854792], [0.672751, 5.894463, 13.270255], [7.390024, 8.080868, 12.595628], [0.672751, 2.265332, 11.940822], [7.39022, 4.514778, 11.344686], [0.672751, 6.734458, 10.71248], [7.389807, 0.896325, 10.063407], [0.672751, 3.170985, 9.453885], [7.389747, 5.394264, 8.803966], [0.672751, 7.611622, 8.168573], [7.389769, 1.801261, 7.580106], [0.672751, 4.048117, 6.921816], [7.389635, 6.231424, 6.24303], [0.672751, 0.514062, 5.663887]]}, "relaxed_by_dft_angstrom": {"symbols": ["Rh", "Rh", "Rh", "Rh", "Rh", "Rh", "Rh", "Rh", "Rh", "Rh", "Rh", "Rh", "Rh", "Rh", "Rh", "Rh", "Rh", "Rh", "Rh", "Rh", "Rh", "Rh", "Rh", "Rh", "Rh", "Rh", "Rh", "Rh", "Rh", "Rh", "Rh", "Rh", "Rh", "Rh", "Rh", "Rh", "Rh", "Rh", "Rh", "Rh", "Rh", "Rh", "Rh", "Rh", "Rh", "Rh", "Rh", "Rh", "Rh", "Rh", "Rh", "Rh", "Rh", "Rh", "Rh", "Rh", "Rh", "Rh", "Rh", "Rh", "Rh", "Rh", "Rh", "Rh", "Rh", "Rh", "Pd", "Rh", "Rh", "Rh", "Rh", "Rh", "Rh", "Rh", "Rh", "Rh", "Rh", "Rh", "Rh", "Rh", "Rh", "Rh", "Rh", "Rh", "Rh", "Rh", "Rh", "Rh", "Rh", "Rh", "Rh", "Rh", "Rh", "Rh", "Rh", "Rh"], "cell": [[8.060381, 0.0, 0.0], [0.0, 8.060381, 0.0], [0.0, 0.0, 20.782022]], "positions": [[3.360032, 7.595483, 16.057858], [4.702941, 1.863873, 16.635433], [3.384636, 4.051346, 17.310106], [4.702941, 6.296985, 17.972817], [3.358595, 0.481682, 18.568171], [4.702941, 2.699131, 19.19631], [3.355463, 4.928496, 19.84446], [4.702941, 7.202487, 20.46035], [0.672751, 1.3685, 0.324901], [2.016449, 3.586312, 0.960738], [0.672751, 5.837611, 1.557219], [2.017203, 0.024766, 2.20962], [0.672751, 2.207068, 2.884221], [2.017021, 4.547647, 3.472435], [0.672751, 6.704922, 4.019163], [2.016225, 2.669303, 5.10936], [2.033104, 5.448119, 15.482918], [3.361199, 1.399927, 14.40586], [2.016598, 3.557152, 13.854792], [3.358858, 5.895038, 13.265242], [2.015858, 8.080868, 12.595628], [3.359005, 2.266287, 11.936411], [2.015662, 4.514778, 11.344686], [3.359082, 6.73518, 10.710905], [2.016076, 0.896325, 10.063407], [3.359587, 3.171605, 9.45259], [2.016135, 5.394264, 8.803966], [3.359418, 7.612151, 8.16768], [2.016114, 1.801261, 7.580106], [3.359507, 4.048463, 6.921423], [2.016248, 6.231424, 6.24303], [3.359593, 0.513902, 5.663281], [6.045851, 7.595483, 16.057858], [7.376725, 1.83343, 16.640885], [6.021247, 4.051346, 17.310106], [7.382492, 6.307312, 17.976349], [6.047287, 0.481682, 18.568171], [7.38235, 2.704386, 19.207087], [6.050419, 4.928496, 19.84446], [7.390527, 7.203526, 20.461063], [3.357336, 1.3704, 0.32323], [4.702941, 3.586675, 0.959761], [3.359638, 5.833863, 1.551131], [4.702941, 0.024814, 2.200202], [3.359819, 2.205443, 2.88544], [4.702941, 4.548119, 3.468986], [3.360383, 6.70578, 4.019121], [4.702941, 2.670133, 5.108993], [4.702941, 5.439838, 15.494123], [6.044684, 1.399927, 14.40586], [4.702941, 3.558786, 13.852118], [6.047025, 5.895038, 13.265242], [4.702941, 8.079946, 12.594139], [6.046877, 2.266287, 11.936411], [4.702941, 4.516942, 11.347133], [6.0468, 6.73518, 10.710905], [4.702941, 0.896516, 10.062915], [6.046296, 3.171605, 9.45259], [4.702941, 5.394381, 8.804279], [6.046465, 7.612151, 8.16768], [4.702941, 1.801523, 7.579974], [6.046375, 4.048463, 6.921423], [4.702941, 6.231356, 6.243005], [6.04629, 0.513902, 5.663281], [0.672751, 7.577558, 16.058364], [2.029158, 1.83343, 16.640885], [0.672751, 4.040014, 17.274004], [2.02339, 6.307312, 17.976349], [0.672751, 0.490665, 18.566239], [2.023532, 2.704386, 19.207087], [0.672751, 4.937891, 19.868848], [2.015355, 7.203526, 20.461063], [6.048546, 1.3704, 0.32323], [7.389433, 3.586312, 0.960738], [6.046244, 5.833863, 1.551131], [7.38868, 0.024766, 2.20962], [6.046064, 2.205443, 2.88544], [7.388861, 4.547647, 3.472435], [6.0455, 6.70578, 4.019121], [7.389658, 2.669303, 5.10936], [7.372778, 5.448119, 15.482918], [0.672751, 1.396436, 14.41597], [7.389285, 3.557152, 13.854792], [0.672751, 5.894463, 13.270255], [7.390024, 8.080868, 12.595628], [0.672751, 2.265332, 11.940822], [7.39022, 4.514778, 11.344686], [0.672751, 6.734458, 10.71248], [7.389807, 0.896325, 10.063407], [0.672751, 3.170985, 9.453885], [7.389747, 5.394264, 8.803966], [0.672751, 7.611622, 8.168573], [7.389769, 1.801261, 7.580106], [0.672751, 4.048117, 6.921816], [7.389635, 6.231424, 6.24303], [0.672751, 0.514062, 5.663887]]}}, {"cell": "clean Σ5(100) twist boundary", "k_mesh": [4, 4, 2], "energy_eV": -641516.1895458375, "stress_GPa": [[0.8023, 0.0, -0.0], [0.0, 0.8023, -0.0], [-0.0, -0.0, -0.1472]], "total_site_moment_bohr_magnetons": 0.0, "start_made_by": "relaxation in the learned potential PET-OMat", "start_angstrom": {"symbols": ["Rh", "Rh", "Rh", "Rh", "Rh", "Rh", "Rh", "Rh", "Rh", "Rh", "Rh", "Rh", "Rh", "Rh", "Rh", "Rh", "Rh", "Rh", "Rh", "Rh", "Rh", "Rh", "Rh", "Rh", "Rh", "Rh", "Rh", "Rh", "Rh", "Rh", "Rh", "Rh", "Rh", "Rh", "Rh", "Rh", "Rh", "Rh", "Rh", "Rh", "Rh", "Rh", "Rh", "Rh", "Rh", "Rh", "Rh", "Rh", "Rh", "Rh", "Rh", "Rh", "Rh", "Rh", "Rh", "Rh", "Rh", "Rh", "Rh", "Rh", "Rh", "Rh", "Rh", "Rh", "Rh", "Rh", "Rh", "Rh", "Rh", "Rh", "Rh", "Rh", "Rh", "Rh", "Rh", "Rh", "Rh", "Rh", "Rh", "Rh", "Rh", "Rh", "Rh", "Rh", "Rh", "Rh", "Rh", "Rh", "Rh", "Rh", "Rh", "Rh", "Rh", "Rh", "Rh", "Rh", "Rh", "Rh", "Rh", "Rh"], "cell": [[8.060381, -2.686794, 0.0], [2.686794, 8.060381, 0.0], [0.0, 0.0, 19.503282]], "positions": [[8.083359, 2.701958, 15.791338], [2.668111, 2.695696, 15.791338], [2.692072, 5.36479, 15.791338], [8.062528, -2.67476, 15.519738], [8.059397, 0.032864, 15.791338], [9.422802, 4.045449, 17.599945], [4.035563, 4.025347, 17.599945], [6.715907, 1.372307, 17.599945], [1.328668, 1.352205, 17.599945], [1.345544, 4.042224, 17.627482], [0.002148, 0.012033, 0.010569], [8.048191, 0.004111, 0.010569], [8.054606, 2.713164, 0.010569], [2.696864, 2.68449, 0.010569], [2.703279, 5.393543, 0.010569], [1.328668, 1.352205, 1.924476], [1.345544, 4.042224, 1.896938], [9.422802, 4.045449, 1.924476], [4.035563, 4.025347, 1.924476], [6.715907, 1.372307, 1.924476], [2.668111, 2.695696, 3.733082], [2.692072, 5.36479, 3.733082], [5.375735, 2.698827, 4.004682], [8.059397, 0.032864, 3.733082], [8.083359, 2.701958, 3.733082], [2.972624, 6.206444, 13.484723], [7.778846, -0.80879, 13.484723], [7.241705, 2.98251, 13.484723], [9.405925, 1.35543, 13.756323], [3.509765, 2.415144, 13.484723], [7.537876, 1.098317, 11.676117], [1.602657, 2.174174, 11.676117], [9.148812, 3.22348, 11.676117], [3.213594, 4.299337, 11.676117], [5.375735, 2.698827, 11.64858], [9.405925, 1.35543, 9.76221], [3.480039, 2.423431, 9.76221], [2.964337, 6.176718, 9.76221], [7.787133, -0.779064, 9.76221], [7.271431, 2.974223, 9.76221], [3.213594, 4.299337, 7.848304], [8.062528, -2.67476, 7.875841], [7.537876, 1.098317, 7.848304], [1.602657, 2.174174, 7.848304], [9.148812, 3.22348, 7.848304], [7.778846, -0.80879, 6.039697], [7.241705, 2.98251, 6.039697], [9.405925, 1.35543, 5.768097], [3.509765, 2.415144, 6.039697], [2.972624, 6.206444, 6.039697], [2.709772, 0.015165, 15.791338], [8.041698, 5.382489, 15.791338], [5.378866, -0.008797, 15.791338], [5.375735, 2.698827, 15.519738], [5.372603, 5.406451, 15.791338], [4.049214, 1.358655, 17.599945], [6.722357, -1.34824, 17.599945], [4.029113, 6.745894, 17.599945], [6.702255, 4.038999, 17.599945], [4.032338, -1.331364, 17.627482], [5.375735, 2.698827, 0.010569], [5.361397, 5.377698, 0.010569], [2.681018, 0.026371, 0.010569], [8.070451, 5.371283, 0.010569], [5.390072, 0.019956, 0.010569], [6.702255, 4.038999, 1.924476], [4.032338, -1.331364, 1.896938], [4.049214, 1.358655, 1.924476], [6.722357, -1.34824, 1.924476], [4.029113, 6.745894, 1.924476], [8.041698, 5.382489, 3.733082], [5.378866, -0.008797, 3.733082], [8.062528, -2.67476, 4.004682], [5.372603, 5.406451, 3.733082], [2.709772, 0.015165, 3.733082], [5.659418, 0.832857, 13.484723], [5.092052, 4.564797, 13.484723], [1.868117, 0.295716, 13.484723], [4.032338, -1.331364, 13.756323], [8.883352, 5.101938, 13.484723], [4.851082, 6.471904, 11.676117], [6.976245, 4.860968, 11.676117], [3.775225, 0.536686, 11.676117], [5.900388, -1.07425, 11.676117], [8.062528, -2.67476, 11.64858], [4.032338, -1.331364, 9.76221], [8.853626, 5.110225, 9.76221], [5.65113, 0.803131, 9.76221], [5.100339, 4.594523, 9.76221], [1.897844, 0.287429, 9.76221], [5.900388, -1.07425, 7.848304], [5.375735, 2.698827, 7.875841], [4.851082, 6.471904, 7.848304], [6.976245, 4.860968, 7.848304], [3.775225, 0.536686, 7.848304], [5.092052, 4.564797, 6.039697], [1.868117, 0.295716, 6.039697], [4.032338, -1.331364, 5.768097], [8.883352, 5.101938, 6.039697], [5.659418, 0.832857, 6.039697]]}, "relaxed_by_dft_angstrom": {"symbols": ["Rh", "Rh", "Rh", "Rh", "Rh", "Rh", "Rh", "Rh", "Rh", "Rh", "Rh", "Rh", "Rh", "Rh", "Rh", "Rh", "Rh", "Rh", "Rh", "Rh", "Rh", "Rh", "Rh", "Rh", "Rh", "Rh", "Rh", "Rh", "Rh", "Rh", "Rh", "Rh", "Rh", "Rh", "Rh", "Rh", "Rh", "Rh", "Rh", "Rh", "Rh", "Rh", "Rh", "Rh", "Rh", "Rh", "Rh", "Rh", "Rh", "Rh", "Rh", "Rh", "Rh", "Rh", "Rh", "Rh", "Rh", "Rh", "Rh", "Rh", "Rh", "Rh", "Rh", "Rh", "Rh", "Rh", "Rh", "Rh", "Rh", "Rh", "Rh", "Rh", "Rh", "Rh", "Rh", "Rh", "Rh", "Rh", "Rh", "Rh", "Rh", "Rh", "Rh", "Rh", "Rh", "Rh", "Rh", "Rh", "Rh", "Rh", "Rh", "Rh", "Rh", "Rh", "Rh", "Rh", "Rh", "Rh", "Rh", "Rh"], "cell": [[8.060381, -2.686794, 0.0], [2.686794, 8.060381, 0.0], [0.0, 0.0, 19.503282]], "positions": [[8.09272, 2.694908, 15.78222], [2.65875, 2.702746, 15.78222], [2.685023, 5.35543, 15.78222], [8.062528, -2.674761, 15.528626], [8.066447, 0.042224, 15.78222], [9.417969, 4.045945, 17.601695], [4.03606, 4.030181, 17.601695], [6.71541, 1.367473, 17.601695], [1.333501, 1.351709, 17.601695], [1.345544, 4.042224, 17.639641], [0.002147, 0.012033, 0.010569], [8.04953, 7.3e-05, 0.010569], [8.050569, 2.711825, 0.010569], [2.700901, 2.685829, 0.010569], [2.701939, 5.397581, 0.010569], [1.333501, 1.351709, 1.922726], [1.345544, 4.042224, 1.884779], [9.417969, 4.045945, 1.922726], [4.03606, 4.030181, 1.922726], [6.71541, 1.367473, 1.922726], [2.65875, 2.702746, 3.7422], [2.685023, 5.35543, 3.7422], [5.375735, 2.698827, 3.995795], [8.066447, 0.042224, 3.7422], [8.09272, 2.694908, 3.7422], [2.9726, 6.218163, 13.493841], [7.778869, -0.820509, 13.493841], [7.229986, 2.982486, 13.493841], [9.405925, 1.35543, 13.747436], [3.521483, 2.415168, 13.493841], [7.535373, 1.094152, 11.674367], [1.606822, 2.171672, 11.674367], [9.144648, 3.225982, 11.674367], [3.216097, 4.303502, 11.674367], [5.375735, 2.698827, 11.63642], [9.405925, 1.35543, 9.76221], [3.477612, 2.426925, 9.76221], [2.960843, 6.174292, 9.76221], [7.790626, -0.776638, 9.76221], [7.273857, 2.970729, 9.76221], [3.216097, 4.303502, 7.850054], [8.062528, -2.674761, 7.888], [7.535373, 1.094152, 7.850054], [1.606822, 2.171672, 7.850054], [9.144648, 3.225982, 7.850054], [7.778869, -0.820509, 6.030579], [7.229986, 2.982486, 6.030579], [9.405925, 1.35543, 5.776985], [3.521483, 2.415168, 6.030579], [2.9726, 6.218163, 6.030579], [2.719132, 0.008115, 15.78222], [8.032337, 5.389539, 15.78222], [5.371816, -0.018158, 15.78222], [5.375735, 2.698827, 15.528626], [5.379654, 5.415812, 15.78222], [4.044381, 1.359152, 17.601695], [6.722853, -1.343407, 17.601695], [4.028616, 6.741061, 17.601695], [6.707088, 4.038502, 17.601695], [4.032338, -1.331364, 17.639641], [5.375735, 2.698827, 0.010569], [5.362737, 5.373661, 0.010569], [2.676981, 0.025032, 0.010569], [8.074489, 5.372622, 0.010569], [5.388733, 0.023993, 0.010569], [6.707088, 4.038502, 1.922726], [4.032338, -1.331364, 1.884779], [4.044381, 1.359152, 1.922726], [6.722853, -1.343407, 1.922726], [4.028616, 6.741061, 1.922726], [8.032337, 5.389539, 3.7422], [5.371816, -0.018158, 3.7422], [8.062528, -2.674761, 3.995795], [5.379654, 5.415812, 3.7422], [2.719132, 0.008115, 3.7422], [5.659394, 0.844576, 13.493841], [5.092076, 4.553078, 13.493841], [1.856399, 0.295693, 13.493841], [4.032338, -1.331364, 13.747436], [8.895071, 5.101961, 13.493841], [4.84858, 6.46774, 11.674367], [6.98041, 4.858465, 11.674367], [3.77106, 0.539189, 11.674367], [5.90289, -1.070086, 11.674367], [8.062528, -2.674761, 11.63642], [4.032338, -1.331364, 9.76221], [8.8512, 5.113719, 9.76221], [5.647637, 0.800705, 9.76221], [5.103833, 4.596949, 9.76221], [1.90027, 0.283935, 9.76221], [5.90289, -1.070086, 7.850054], [5.375735, 2.698827, 7.888], [4.84858, 6.46774, 7.850054], [6.98041, 4.858465, 7.850054], [3.77106, 0.539189, 7.850054], [5.092076, 4.553078, 6.030579], [1.856399, 0.295693, 6.030579], [4.032338, -1.331364, 5.776985], [8.895071, 5.101961, 6.030579], [5.659394, 0.844576, 6.030579]]}}, {"cell": "Σ5(100) twist boundary with one Pd", "site": "in place of one Rh, 0.0 Å from site 2, 12 neighbours at 2.75–2.83 Å and the next at 3.79", "energy_from_the_grain_eV": -0.366, "k_mesh": [4, 4, 2], "energy_eV": -642086.7095821111, "stress_GPa": [[0.5816, 0.0, -0.0], [0.0, 0.5816, -0.0], [-0.0, -0.0, -0.342]], "total_site_moment_bohr_magnetons": 0.0, "start_made_by": "relaxation in the learned potential PET-OMat", "start_angstrom": {"symbols": ["Rh", "Rh", "Rh", "Rh", "Rh", "Rh", "Rh", "Rh", "Rh", "Rh", "Rh", "Rh", "Rh", "Rh", "Rh", "Rh", "Rh", "Rh", "Rh", "Rh", "Rh", "Rh", "Rh", "Rh", "Rh", "Rh", "Rh", "Rh", "Rh", "Rh", "Rh", "Rh", "Rh", "Rh", "Rh", "Rh", "Rh", "Rh", "Rh", "Rh", "Rh", "Rh", "Rh", "Rh", "Rh", "Rh", "Rh", "Rh", "Rh", "Rh", "Rh", "Rh", "Rh", "Rh", "Rh", "Rh", "Rh", "Rh", "Rh", "Rh", "Rh", "Rh", "Rh", "Rh", "Rh", "Rh", "Rh", "Rh", "Rh", "Rh", "Rh", "Rh", "Rh", "Rh", "Rh", "Rh", "Rh", "Rh", "Rh", "Rh", "Rh", "Rh", "Rh", "Rh", "Rh", "Rh", "Rh", "Rh", "Rh", "Rh", "Rh", "Rh", "Rh", "Rh", "Rh", "Rh", "Rh", "Pd", "Rh", "Rh"], "cell": [[8.060381, -2.686794, 0.0], [2.686794, 8.060381, 0.0], [0.0, 0.0, 19.503282]], "positions": [[8.093313, 2.698666, 15.786779], [2.659591, 2.705927, 15.786779], [2.686028, 5.359022, 15.786779], [8.063245, -2.671292, 15.533543], [8.066875, 0.045569, 15.786779], [9.41926, 4.050503, 17.604892], [4.037866, 4.033076, 17.604892], [6.715038, 1.371515, 17.604892], [1.333645, 1.354089, 17.604892], [1.346261, 4.045693, 17.642213], [0.002864, 0.015502, 0.01201], [8.052289, 0.002196, 0.013617], [8.049941, 2.713252, 0.013617], [2.702963, 2.69134, 0.013617], [2.700614, 5.402396, 0.013617], [1.335689, 1.357585, 1.922611], [1.346261, 4.045693, 1.88611], [9.417215, 4.047007, 1.922611], [4.03437, 4.035121, 1.922611], [6.718534, 1.369471, 1.922611], [2.660571, 2.710276, 3.747279], [2.681679, 5.360002, 3.747279], [5.376452, 2.702296, 3.998676], [8.071225, 0.044589, 3.747279], [8.092333, 2.694316, 3.747279], [2.974085, 6.22212, 13.499758], [7.778818, -0.817528, 13.499758], [7.230216, 2.986723, 13.499758], [9.406642, 1.358899, 13.753222], [3.522687, 2.417869, 13.499758], [7.535405, 1.100531, 11.68088], [1.604629, 2.174456, 11.68088], [9.148274, 3.230136, 11.68088], [3.2175, 4.304061, 11.68088], [5.376452, 2.702296, 11.643727], [9.406642, 1.358899, 9.772342], [3.478017, 2.431015, 9.770435], [2.960938, 6.177448, 9.770435], [7.791965, -0.772856, 9.770435], [7.274887, 2.973576, 9.770435], [3.215829, 4.306253, 7.860214], [8.063245, -2.671292, 7.896875], [7.537076, 1.098339, 7.860214], [1.606821, 2.176126, 7.860214], [9.146083, 3.228465, 7.860214], [7.780231, -0.816588, 6.040137], [7.231156, 2.98531, 6.040137], [9.406642, 1.358899, 5.782764], [3.521747, 2.419282, 6.040137], [2.972671, 6.221179, 6.040137], [2.720149, 0.011438, 15.786546], [8.032754, 5.393153, 15.786546], [5.372388, -0.014989, 15.786546], [5.376452, 2.702296, 15.533543], [5.380517, 5.419581, 15.786546], [4.044636, 1.362121, 17.606333], [6.723069, -1.339476, 17.606333], [4.029833, 6.744067, 17.606333], [6.708267, 4.042471, 17.606333], [4.033055, -1.327895, 17.643785], [5.376452, 2.702296, 0.01201], [5.36386, 5.378577, 0.015112], [2.679146, 0.028094, 0.015112], [8.073759, 5.376497, 0.015112], [5.389044, 0.026014, 0.015112], [6.707756, 4.038921, 1.925887], [4.033055, -1.327895, 1.900532], [4.045147, 1.36567, 1.925887], [6.726619, -1.339986, 1.925887], [4.026284, 6.744578, 1.925887], [8.048043, 5.383497, 3.734143], [5.382044, 0.000301, 3.734143], [8.063245, -2.671292, 3.998676], [5.370861, 5.404291, 3.734143], [2.704859, 0.021095, 3.734143], [5.660334, 0.847939, 13.499315], [5.092571, 4.556653, 13.499315], [1.857222, 0.299384, 13.499315], [4.033055, -1.327895, 13.752007], [8.895683, 5.105208, 13.499315], [4.849481, 6.471157, 11.681077], [6.981179, 4.862117, 11.681077], [3.771725, 0.542474, 11.681077], [5.903423, -1.066565, 11.681077], [8.063245, -2.671292, 11.643727], [4.033055, -1.327895, 9.763426], [8.851163, 5.11725, 9.769555], [5.648293, 0.80342, 9.769555], [5.104612, 4.601172, 9.769555], [1.901741, 0.287342, 9.769555], [5.912798, -1.065716, 7.864759], [5.376452, 2.702296, 7.896875], [4.840105, 6.470308, 7.864759], [6.982028, 4.852742, 7.864759], [3.770876, 0.55185, 7.864759], [5.076019, 4.544765, 6.02904], [1.845335, 0.315937, 6.02904], [4.033055, -1.327895, 5.759295], [8.90757, 5.088655, 6.02904], [5.676886, 0.859826, 6.02904]]}, "relaxed_by_dft_angstrom": {"symbols": ["Rh", "Rh", "Rh", "Rh", "Rh", "Rh", "Rh", "Rh", "Rh", "Rh", "Rh", "Rh", "Rh", "Rh", "Rh", "Rh", "Rh", "Rh", "Rh", "Rh", "Rh", "Rh", "Rh", "Rh", "Rh", "Rh", "Rh", "Rh", "Rh", "Rh", "Rh", "Rh", "Rh", "Rh", "Rh", "Rh", "Rh", "Rh", "Rh", "Rh", "Rh", "Rh", "Rh", "Rh", "Rh", "Rh", "Rh", "Rh", "Rh", "Rh", "Rh", "Rh", "Rh", "Rh", "Rh", "Rh", "Rh", "Rh", "Rh", "Rh", "Rh", "Rh", "Rh", "Rh", "Rh", "Rh", "Rh", "Rh", "Rh", "Rh", "Rh", "Rh", "Rh", "Rh", "Rh", "Rh", "Rh", "Rh", "Rh", "Rh", "Rh", "Rh", "Rh", "Rh", "Rh", "Rh", "Rh", "Rh", "Rh", "Rh", "Rh", "Rh", "Rh", "Rh", "Rh", "Rh", "Rh", "Pd", "Rh", "Rh"], "cell": [[8.060381, -2.686794, 0.0], [2.686794, 8.060381, 0.0], [0.0, 0.0, 19.503282]], "positions": [[8.093313, 2.698666, 15.786779], [2.659591, 2.705926, 15.786779], [2.686028, 5.359022, 15.786779], [8.063245, -2.671292, 15.533543], [8.066876, 0.045569, 15.786779], [9.419259, 4.050503, 17.604892], [4.037866, 4.033076, 17.604892], [6.715038, 1.371516, 17.604892], [1.333645, 1.354089, 17.604892], [1.346261, 4.045693, 17.642213], [0.002864, 0.015502, 0.01201], [8.052289, 0.002197, 0.013617], [8.04994, 2.713252, 0.013617], [2.702964, 2.69134, 0.013617], [2.700614, 5.402395, 0.013617], [1.335689, 1.357585, 1.922611], [1.346261, 4.045693, 1.88611], [9.417215, 4.047007, 1.922611], [4.03437, 4.035121, 1.922611], [6.718534, 1.369471, 1.922611], [2.660571, 2.710276, 3.747279], [2.681679, 5.360002, 3.747279], [5.376452, 2.702296, 3.998676], [8.071225, 0.044589, 3.747279], [8.092333, 2.694316, 3.747279], [2.974085, 6.222119, 13.499758], [7.778818, -0.817528, 13.499758], [7.230216, 2.986723, 13.499758], [9.406642, 1.358899, 13.753222], [3.522688, 2.417869, 13.499758], [7.535405, 1.100531, 11.68088], [1.604629, 2.174455, 11.68088], [9.148274, 3.230136, 11.68088], [3.217499, 4.304061, 11.68088], [5.376452, 2.702296, 11.643727], [9.406642, 1.358899, 9.772342], [3.478017, 2.431016, 9.770435], [2.960939, 6.177448, 9.770435], [7.791965, -0.772856, 9.770435], [7.274887, 2.973576, 9.770435], [3.215828, 4.306253, 7.860214], [8.063245, -2.671292, 7.896875], [7.537076, 1.098339, 7.860214], [1.606821, 2.176126, 7.860214], [9.146083, 3.228466, 7.860214], [7.780232, -0.816587, 6.040137], [7.231156, 2.98531, 6.040137], [9.406642, 1.358899, 5.782764], [3.521748, 2.419282, 6.040137], [2.972672, 6.221179, 6.040137], [2.720149, 0.011438, 15.786546], [8.032754, 5.393154, 15.786546], [5.372388, -0.014989, 15.786546], [5.376452, 2.702296, 15.533543], [5.380516, 5.419581, 15.786546], [4.044636, 1.362121, 17.606333], [6.72307, -1.339476, 17.606333], [4.029834, 6.744068, 17.606333], [6.708268, 4.042471, 17.606333], [4.033055, -1.327895, 17.643785], [5.376452, 2.702296, 0.01201], [5.36386, 5.378577, 0.015112], [2.679146, 0.028094, 0.015112], [8.073758, 5.376497, 0.015112], [5.389044, 0.026015, 0.015112], [6.707757, 4.038922, 1.925887], [4.033055, -1.327895, 1.900532], [4.045147, 1.36567, 1.925887], [6.72662, -1.339987, 1.925887], [4.026284, 6.744578, 1.925887], [8.048044, 5.383497, 3.734143], [5.382044, 0.000301, 3.734143], [8.063245, -2.671292, 3.998676], [5.37086, 5.404291, 3.734143], [2.70486, 0.021094, 3.734143], [5.660333, 0.847939, 13.499315], [5.09257, 4.556653, 13.499315], [1.857221, 0.299384, 13.499315], [4.033055, -1.327895, 13.752007], [8.895682, 5.105208, 13.499315], [4.84948, 6.471157, 11.681077], [6.981179, 4.862118, 11.681077], [3.771725, 0.542474, 11.681077], [5.903423, -1.066565, 11.681077], [8.063245, -2.671292, 11.643727], [4.033055, -1.327895, 9.763426], [8.851163, 5.117249, 9.769555], [5.648292, 0.80342, 9.769555], [5.104612, 4.601172, 9.769555], [1.901741, 0.287342, 9.769555], [5.912799, -1.065716, 7.864759], [5.376452, 2.702296, 7.896875], [4.840105, 6.470308, 7.864759], [6.982028, 4.852742, 7.864759], [3.770876, 0.551849, 7.864759], [5.076018, 4.544766, 6.02904], [1.845334, 0.315936, 6.02904], [4.033055, -1.327895, 5.759295], [8.90757, 5.088655, 6.02904], [5.676886, 0.859826, 6.02904]]}}, {"cell": "Σ5(100) twist boundary with one Pd", "site": "in place of one Rh, 0.1 Å from site 1, with like sites only 2.46 Å apart, 10 neighbours at 2.49–2.77 Å and the next at 3.35", "energy_from_the_grain_eV": -0.144, "k_mesh": [4, 4, 2], "energy_eV": -642086.486494918, "stress_GPa": [[0.5777, 0.027, 0.1703], [0.027, 0.6468, 0.0454], [0.1703, 0.0454, -0.4238]], "total_site_moment_bohr_magnetons": 0.0, "start_made_by": "relaxation in the learned potential PET-OMat", "start_angstrom": {"symbols": ["Rh", "Rh", "Rh", "Rh", "Rh", "Rh", "Rh", "Rh", "Rh", "Rh", "Rh", "Rh", "Rh", "Rh", "Rh", "Rh", "Rh", "Rh", "Rh", "Rh", "Rh", "Rh", "Rh", "Rh", "Rh", "Rh", "Rh", "Rh", "Rh", "Rh", "Rh", "Rh", "Rh", "Rh", "Rh", "Rh", "Rh", "Rh", "Rh", "Rh", "Rh", "Rh", "Rh", "Rh", "Rh", "Rh", "Rh", "Rh", "Rh", "Rh", "Rh", "Rh", "Rh", "Rh", "Rh", "Rh", "Rh", "Rh", "Rh", "Rh", "Rh", "Rh", "Rh", "Rh", "Rh", "Rh", "Rh", "Rh", "Rh", "Rh", "Rh", "Rh", "Rh", "Rh", "Pd", "Rh", "Rh", "Rh", "Rh", "Rh", "Rh", "Rh", "Rh", "Rh", "Rh", "Rh", "Rh", "Rh", "Rh", "Rh", "Rh", "Rh", "Rh", "Rh", "Rh", "Rh", "Rh", "Rh", "Rh", "Rh"], "cell": [[8.060381, -2.686794, 0.0], [2.686794, 8.060381, 0.0], [0.0, 0.0, 19.503282]], "positions": [[8.106721, 2.698667, 15.782244], [2.670986, 2.706617, 15.789407], [2.701292, 5.357412, 15.782878], [8.071045, -2.671754, 15.53304], [8.081025, 0.044523, 15.786171], [9.430072, 4.053162, 17.603455], [4.051895, 4.034277, 17.603004], [6.735119, 1.3675, 17.605952], [1.348916, 1.355406, 17.604711], [1.365324, 4.050597, 17.644171], [0.020481, 0.015427, 0.012953], [8.068556, 0.003012, 0.014996], [8.066075, 2.717261, 0.010035], [2.718277, 2.688615, 0.012652], [2.715089, 5.403524, 0.009508], [1.348869, 1.363296, 1.912232], [1.362909, 4.052963, 1.883121], [9.432351, 4.052507, 1.926404], [4.052478, 4.03749, 1.921408], [6.737096, 1.371173, 1.922038], [2.675753, 2.731248, 3.7396], [2.702999, 5.361777, 3.744199], [5.386044, 2.706524, 3.997234], [8.09031, 0.044465, 3.739669], [8.107753, 2.698797, 3.749363], [2.958379, 6.222138, 13.494356], [7.766259, -0.817876, 13.500808], [7.217174, 2.985032, 13.501517], [9.398245, 1.358719, 13.752099], [3.50963, 2.416376, 13.497097], [7.522299, 1.096739, 11.680877], [1.594701, 2.173838, 11.681273], [9.130051, 3.228632, 11.680214], [3.201581, 4.305556, 11.680421], [5.362076, 2.701783, 11.642447], [9.389875, 1.357535, 9.768191], [3.463643, 2.42965, 9.768595], [2.946392, 6.174908, 9.770404], [7.775269, -0.77143, 9.770799], [7.257823, 2.973683, 9.767092], [3.200148, 4.305124, 7.854147], [8.040748, -2.672243, 7.906598], [7.518355, 1.097655, 7.85539], [1.590356, 2.178217, 7.86168], [9.129272, 3.225623, 7.857586], [7.762258, -0.819072, 6.031922], [7.21596, 2.983112, 6.032407], [9.390397, 1.361216, 5.783986], [3.498596, 2.411591, 6.03323], [2.958874, 6.224279, 6.038204], [2.733354, 0.013033, 15.781022], [8.046139, 5.395225, 15.787877], [5.387176, -0.013864, 15.784972], [5.382565, 2.703312, 15.532555], [5.395198, 5.419456, 15.786358], [4.059795, 1.362979, 17.603091], [6.738876, -1.339654, 17.603018], [4.044129, 6.745599, 17.602685], [6.719068, 4.039093, 17.605252], [4.047952, -1.325998, 17.64135], [5.395263, 2.704237, 0.01083], [5.378737, 5.38175, 0.01246], [2.693716, 0.029182, 0.020386], [8.089901, 5.377702, 0.013114], [5.405412, 0.029245, 0.01287], [6.723179, 4.04281, 1.924121], [4.057966, -1.330049, 1.875161], [4.077393, 1.376752, 1.905565], [6.742779, -1.343432, 1.925721], [4.035606, 6.733469, 1.910399], [8.043726, 5.39716, 3.743823], [5.417374, -0.01373, 3.744431], [8.04259, -2.675472, 4.000204], [5.400303, 5.403639, 3.739736], [2.753825, 0.021364, 3.789622], [5.646804, 0.847992, 13.495956], [5.077344, 4.556322, 13.501928], [1.844192, 0.297299, 13.499559], [4.024572, -1.328007, 13.751898], [8.882577, 5.104186, 13.496043], [4.834698, 6.469812, 11.679945], [6.965441, 4.859529, 11.682407], [3.758885, 0.541052, 11.679629], [5.888716, -1.068012, 11.680548], [8.048232, -2.67073, 11.64159], [4.017297, -1.330201, 9.770949], [8.835383, 5.115289, 9.769834], [5.632992, 0.805108, 9.768165], [5.089343, 4.598093, 9.769359], [1.886374, 0.286651, 9.771148], [5.887969, -1.06618, 7.859883], [5.357597, 2.701243, 7.889193], [4.832803, 6.465062, 7.860533], [6.965426, 4.858076, 7.857162], [3.757264, 0.539888, 7.854444], [5.07619, 4.556331, 6.031383], [1.813079, 0.301262, 6.077998], [4.028639, -1.341755, 5.8133], [8.881917, 5.100784, 6.041655], [5.640431, 0.845908, 6.03593]]}, "relaxed_by_dft_angstrom": {"symbols": ["Rh", "Rh", "Rh", "Rh", "Rh", "Rh", "Rh", "Rh", "Rh", "Rh", "Rh", "Rh", "Rh", "Rh", "Rh", "Rh", "Rh", "Rh", "Rh", "Rh", "Rh", "Rh", "Rh", "Rh", "Rh", "Rh", "Rh", "Rh", "Rh", "Rh", "Rh", "Rh", "Rh", "Rh", "Rh", "Rh", "Rh", "Rh", "Rh", "Rh", "Rh", "Rh", "Rh", "Rh", "Rh", "Rh", "Rh", "Rh", "Rh", "Rh", "Rh", "Rh", "Rh", "Rh", "Rh", "Rh", "Rh", "Rh", "Rh", "Rh", "Rh", "Rh", "Rh", "Rh", "Rh", "Rh", "Rh", "Rh", "Rh", "Rh", "Rh", "Rh", "Rh", "Rh", "Pd", "Rh", "Rh", "Rh", "Rh", "Rh", "Rh", "Rh", "Rh", "Rh", "Rh", "Rh", "Rh", "Rh", "Rh", "Rh", "Rh", "Rh", "Rh", "Rh", "Rh", "Rh", "Rh", "Rh", "Rh", "Rh"], "cell": [[8.060381, -2.686794, 0.0], [2.686794, 8.060381, 0.0], [0.0, 0.0, 19.503282]], "positions": [[8.107353, 2.700669, 15.7827], [2.674215, 2.708502, 15.790579], [2.703905, 5.359398, 15.7823], [8.073667, -2.669699, 15.535786], [8.084776, 0.044693, 15.786978], [9.431406, 4.0536, 17.604138], [4.053466, 4.035152, 17.602375], [6.737327, 1.369635, 17.606035], [1.350163, 1.35755, 17.604998], [1.36871, 4.053112, 17.644579], [0.022965, 0.016858, 0.013249], [8.069112, 0.004727, 0.014975], [8.068201, 2.718374, 0.00998], [2.720275, 2.689386, 0.011585], [2.717376, 5.404578, 0.010197], [1.352594, 1.364236, 1.911151], [1.364459, 4.055378, 1.884724], [9.435619, 4.053683, 1.92586], [4.053135, 4.037096, 1.92098], [6.739261, 1.372216, 1.923207], [2.679259, 2.730898, 3.738388], [2.706678, 5.365554, 3.744108], [5.387391, 2.70534, 3.994918], [8.095053, 0.042186, 3.739192], [8.108134, 2.701777, 3.749579], [2.955937, 6.220931, 13.493928], [7.76344, -0.817232, 13.502687], [7.217121, 2.982629, 13.501742], [9.396561, 1.357779, 13.748179], [3.506676, 2.41472, 13.497534], [7.520398, 1.096048, 11.680341], [1.591959, 2.172512, 11.68075], [9.12826, 3.228515, 11.679686], [3.199895, 4.304205, 11.680362], [5.359635, 2.700856, 11.643892], [9.387259, 1.355782, 9.768227], [3.460611, 2.428756, 9.768764], [2.94483, 6.1732, 9.7706], [7.772508, -0.773326, 9.770387], [7.255437, 2.972645, 9.767108], [3.198061, 4.303416, 7.854054], [8.037259, -2.673168, 7.903485], [7.515453, 1.097371, 7.856238], [1.58714, 2.176874, 7.860234], [9.127894, 3.224427, 7.857932], [7.756271, -0.816942, 6.029893], [7.215185, 2.979641, 6.032011], [9.390699, 1.359806, 5.786994], [3.494815, 2.408892, 6.033583], [2.955367, 6.221753, 6.038786], [2.733898, 0.01545, 15.78122], [8.049474, 5.396548, 15.78897], [5.391445, -0.011518, 15.78585], [5.385929, 2.704576, 15.533584], [5.398523, 5.418708, 15.786928], [4.062763, 1.363059, 17.602503], [6.739851, -1.338362, 17.604275], [4.045435, 6.747186, 17.601484], [6.720422, 4.039841, 17.606666], [4.049801, -1.324795, 17.639311], [5.397059, 2.705385, 0.01146], [5.381371, 5.383277, 0.011486], [2.695378, 0.029278, 0.017303], [8.092242, 5.379801, 0.013412], [5.40609, 0.030367, 0.013828], [6.724414, 4.04358, 1.922591], [4.057152, -1.328619, 1.877972], [4.079144, 1.375474, 1.905388], [6.744474, -1.342404, 1.925209], [4.040186, 6.735797, 1.911403], [8.047422, 5.398931, 3.741979], [5.424169, -0.012157, 3.746117], [8.048783, -2.673276, 3.995364], [5.402941, 5.401379, 3.739659], [2.753982, 0.027539, 3.790735], [5.643363, 0.845989, 13.495195], [5.074582, 4.5574, 13.503363], [1.84418, 0.295438, 13.499816], [4.023177, -1.327973, 13.748208], [8.88008, 5.10243, 13.496493], [4.833306, 6.468784, 11.67995], [6.962938, 4.858812, 11.682893], [3.756579, 0.540238, 11.678668], [5.887126, -1.069206, 11.680558], [8.046959, -2.671316, 11.643007], [4.014604, -1.332377, 9.769673], [8.832542, 5.114035, 9.770835], [5.631397, 0.80366, 9.768259], [5.087801, 4.596087, 9.769147], [1.883325, 0.285041, 9.769675], [5.884808, -1.068201, 7.859251], [5.354334, 2.700034, 7.888828], [4.829727, 6.464154, 7.860963], [6.963105, 4.85589, 7.856214], [3.754701, 0.538546, 7.856931], [5.074533, 4.5563, 6.030867], [1.811659, 0.299957, 6.082475], [4.028238, -1.343512, 5.812703], [8.878604, 5.099061, 6.041975], [5.634793, 0.844768, 6.038243]]}}, {"cell": "Σ5(100) twist boundary with one Pd", "site": "in place of one Rh, 0.0 Å from site 4, 12 neighbours at 2.70–2.71 Å and the next at 3.80", "energy_from_the_grain_eV": 0.019, "k_mesh": [4, 4, 2], "energy_eV": -642086.3237666368, "stress_GPa": [[0.584, 0.0, -0.0], [0.0, 0.584, -0.0], [-0.0, -0.0, -0.3915]], "total_site_moment_bohr_magnetons": 0.0, "start_made_by": "relaxation in the learned potential PET-OMat", "start_angstrom": {"symbols": ["Rh", "Rh", "Rh", "Rh", "Rh", "Rh", "Rh", "Rh", "Rh", "Rh", "Rh", "Rh", "Rh", "Rh", "Rh", "Rh", "Rh", "Rh", "Rh", "Rh", "Rh", "Rh", "Rh", "Rh", "Rh", "Rh", "Rh", "Rh", "Rh", "Rh", "Rh", "Rh", "Rh", "Rh", "Rh", "Rh", "Rh", "Rh", "Rh", "Rh", "Rh", "Rh", "Rh", "Rh", "Rh", "Rh", "Rh", "Rh", "Rh", "Rh", "Rh", "Rh", "Rh", "Rh", "Rh", "Rh", "Rh", "Rh", "Rh", "Rh", "Pd", "Rh", "Rh", "Rh", "Rh", "Rh", "Rh", "Rh", "Rh", "Rh", "Rh", "Rh", "Rh", "Rh", "Rh", "Rh", "Rh", "Rh", "Rh", "Rh", "Rh", "Rh", "Rh", "Rh", "Rh", "Rh", "Rh", "Rh", "Rh", "Rh", "Rh", "Rh", "Rh", "Rh", "Rh", "Rh", "Rh", "Rh", "Rh", "Rh"], "cell": [[8.060381, -2.686794, 0.0], [2.686794, 8.060381, 0.0], [0.0, 0.0, 19.503282]], "positions": [[8.096765, 2.699241, 15.781481], [2.656139, 2.705351, 15.781481], [2.688646, 5.357853, 15.784229], [8.063245, -2.671292, 15.530389], [8.064258, 0.046738, 15.784229], [9.420386, 4.049708, 17.603966], [4.026778, 4.043399, 17.593004], [6.726127, 1.361192, 17.593004], [1.332518, 1.354884, 17.603966], [1.346261, 4.045693, 17.64058], [0.002864, 0.015502, 0.015311], [8.050281, 0.004979, 0.015311], [8.072867, 2.719232, 0.015311], [2.680037, 2.685359, 0.015311], [2.702623, 5.399613, 0.015311], [1.332518, 1.354884, 1.92994], [1.346261, 4.045693, 1.893324], [9.420386, 4.049708, 1.92994], [4.026778, 4.043399, 1.940901], [6.726127, 1.361192, 1.940901], [2.656139, 2.705351, 3.752423], [2.688646, 5.357853, 3.749676], [5.376452, 2.702296, 3.99395], [8.064258, 0.046738, 3.749676], [8.096765, 2.699241, 3.752423], [2.971931, 6.221592, 13.497244], [7.780972, -0.817, 13.497244], [7.229602, 2.986021, 13.49613], [9.406642, 1.358899, 13.747637], [3.523301, 2.41857, 13.49613], [7.536287, 1.097396, 11.678283], [1.607726, 2.175337, 11.678093], [9.145177, 3.229254, 11.678093], [3.216618, 4.307195, 11.678283], [5.376452, 2.702296, 11.639483], [9.406642, 1.358899, 9.766952], [3.478115, 2.43014, 9.766952], [2.961235, 6.177791, 9.766952], [7.791668, -0.7732, 9.766952], [7.274789, 2.974451, 9.766952], [3.216618, 4.307195, 7.855622], [8.063245, -2.671292, 7.893576], [7.536287, 1.097396, 7.855622], [1.607726, 2.175337, 7.855812], [9.145177, 3.229254, 7.855812], [7.780972, -0.817, 6.036661], [7.229602, 2.986021, 6.037774], [9.406642, 1.358899, 5.786268], [3.523301, 2.41857, 6.037774], [2.971931, 6.221592, 6.036661], [2.720894, 0.014489, 15.784229], [8.032009, 5.390102, 15.784229], [5.373397, -0.018017, 15.781481], [5.376452, 2.702296, 15.539956], [5.379508, 5.422609, 15.781481], [4.035349, 1.352622, 17.593004], [6.723864, -1.341638, 17.603966], [4.029039, 6.746229, 17.603966], [6.717554, 4.05197, 17.593004], [4.033055, -1.327895, 17.64058], [5.376452, 2.702296, 0.015311], [5.359515, 5.398711, 0.015311], [2.679136, 0.028466, 0.015311], [8.073769, 5.376125, 0.015311], [5.393389, 0.005881, 0.015311], [6.717554, 4.05197, 1.940901], [4.033055, -1.327895, 1.893324], [4.035349, 1.352622, 1.940901], [6.723864, -1.341638, 1.92994], [4.029039, 6.746229, 1.92994], [8.032009, 5.390102, 3.749676], [5.373397, -0.018017, 3.752423], [8.063245, -2.671292, 4.003517], [5.379508, 5.422609, 3.752423], [2.720894, 0.014489, 3.749676], [5.660178, 0.849146, 13.49613], [5.092727, 4.555446, 13.49613], [1.857157, 0.297776, 13.497244], [4.033055, -1.327895, 13.747637], [8.895748, 5.106816, 13.497244], [4.849493, 6.471021, 11.678093], [6.981353, 4.86213, 11.678283], [3.771552, 0.542461, 11.678283], [5.903411, -1.06643, 11.678093], [8.063245, -2.671292, 11.640328], [4.033055, -1.327895, 9.766952], [8.851947, 5.117513, 9.766952], [5.648608, 0.80396, 9.766952], [5.104297, 4.600631, 9.766952], [1.900956, 0.287078, 9.766952], [5.903411, -1.06643, 7.855812], [5.376452, 2.702296, 7.894421], [4.849493, 6.471021, 7.855812], [6.981353, 4.86213, 7.855622], [3.771552, 0.542461, 7.855622], [5.092727, 4.555446, 6.037774], [1.857157, 0.297776, 6.036661], [4.033055, -1.327895, 5.786268], [8.895748, 5.106816, 6.036661], [5.660178, 0.849146, 6.037774]]}, "relaxed_by_dft_angstrom": {"symbols": ["Rh", "Rh", "Rh", "Rh", "Rh", "Rh", "Rh", "Rh", "Rh", "Rh", "Rh", "Rh", "Rh", "Rh", "Rh", "Rh", "Rh", "Rh", "Rh", "Rh", "Rh", "Rh", "Rh", "Rh", "Rh", "Rh", "Rh", "Rh", "Rh", "Rh", "Rh", "Rh", "Rh", "Rh", "Rh", "Rh", "Rh", "Rh", "Rh", "Rh", "Rh", "Rh", "Rh", "Rh", "Rh", "Rh", "Rh", "Rh", "Rh", "Rh", "Rh", "Rh", "Rh", "Rh", "Rh", "Rh", "Rh", "Rh", "Rh", "Rh", "Pd", "Rh", "Rh", "Rh", "Rh", "Rh", "Rh", "Rh", "Rh", "Rh", "Rh", "Rh", "Rh", "Rh", "Rh", "Rh", "Rh", "Rh", "Rh", "Rh", "Rh", "Rh", "Rh", "Rh", "Rh", "Rh", "Rh", "Rh", "Rh", "Rh", "Rh", "Rh", "Rh", "Rh", "Rh", "Rh", "Rh", "Rh", "Rh", "Rh"], "cell": [[8.060381, -2.686794, 0.0], [2.686794, 8.060381, 0.0], [0.0, 0.0, 19.503282]], "positions": [[8.096765, 2.69924, 15.781481], [2.656139, 2.705351, 15.781481], [2.688646, 5.357853, 15.784229], [8.063245, -2.671292, 15.530388], [8.064258, 0.046738, 15.784229], [9.420386, 4.049708, 17.603965], [4.026778, 4.043399, 17.593004], [6.726126, 1.361193, 17.593004], [1.332518, 1.354883, 17.603965], [1.346261, 4.045693, 17.64058], [0.002864, 0.015502, 0.015311], [8.050281, 0.004979, 0.015311], [8.072867, 2.719232, 0.015311], [2.680037, 2.685359, 0.015311], [2.702623, 5.399612, 0.015311], [1.332518, 1.354883, 1.929939], [1.346261, 4.045693, 1.893324], [9.420386, 4.049708, 1.929939], [4.026778, 4.043399, 1.940901], [6.726126, 1.361193, 1.940901], [2.656139, 2.705351, 3.752423], [2.688646, 5.357853, 3.749676], [5.376452, 2.702296, 3.993949], [8.064258, 0.046738, 3.749676], [8.096765, 2.69924, 3.752423], [2.971932, 6.221591, 13.497244], [7.780972, -0.817, 13.497244], [7.229602, 2.986021, 13.49613], [9.406642, 1.358899, 13.747637], [3.523302, 2.41857, 13.49613], [7.536286, 1.097396, 11.678283], [1.607726, 2.175337, 11.678093], [9.145177, 3.229254, 11.678093], [3.216617, 4.307196, 11.678283], [5.376452, 2.702296, 11.639483], [9.406642, 1.358899, 9.766952], [3.478116, 2.43014, 9.766952], [2.961235, 6.177791, 9.766952], [7.791669, -0.7732, 9.766952], [7.274788, 2.974451, 9.766952], [3.216617, 4.307196, 7.855622], [8.063245, -2.671292, 7.893576], [7.536286, 1.097396, 7.855622], [1.607726, 2.175337, 7.855812], [9.145177, 3.229254, 7.855812], [7.780972, -0.817, 6.036661], [7.229602, 2.986021, 6.037774], [9.406642, 1.358899, 5.786268], [3.523302, 2.41857, 6.037774], [2.971932, 6.221591, 6.036661], [2.720894, 0.014489, 15.784229], [8.032009, 5.390102, 15.784229], [5.373397, -0.018017, 15.781481], [5.376452, 2.702296, 15.539955], [5.379507, 5.422609, 15.781481], [4.035349, 1.352621, 17.593004], [6.723864, -1.341638, 17.603965], [4.02904, 6.746229, 17.603965], [6.717555, 4.05197, 17.593004], [4.033055, -1.327895, 17.64058], [5.376452, 2.702296, 0.015311], [5.359515, 5.398711, 0.015311], [2.679135, 0.028466, 0.015311], [8.073769, 5.376125, 0.015311], [5.393389, 0.005881, 0.015311], [6.717555, 4.05197, 1.940901], [4.033055, -1.327895, 1.893324], [4.035349, 1.352621, 1.940901], [6.723864, -1.341638, 1.929939], [4.02904, 6.746229, 1.929939], [8.032009, 5.390102, 3.749676], [5.373397, -0.018017, 3.752423], [8.063245, -2.671292, 4.003516], [5.379507, 5.422609, 3.752423], [2.720894, 0.014489, 3.749676], [5.660177, 0.849145, 13.49613], [5.092726, 4.555446, 13.49613], [1.857156, 0.297775, 13.497244], [4.033055, -1.327895, 13.747637], [8.895748, 5.106816, 13.497244], [4.849493, 6.471021, 11.678093], [6.981352, 4.86213, 11.678283], [3.771552, 0.542461, 11.678283], [5.903411, -1.06643, 11.678093], [8.063245, -2.671292, 11.640328], [4.033055, -1.327895, 9.766952], [8.851947, 5.117513, 9.766952], [5.648607, 0.803959, 9.766952], [5.104296, 4.600632, 9.766952], [1.900956, 0.287079, 9.766952], [5.903411, -1.06643, 7.855812], [5.376452, 2.702296, 7.894421], [4.849493, 6.471021, 7.855812], [6.981352, 4.86213, 7.855622], [3.771552, 0.542461, 7.855622], [5.092726, 4.555446, 6.037774], [1.857156, 0.297775, 6.036661], [4.033055, -1.327895, 5.786268], [8.895748, 5.106816, 6.036661], [5.660177, 0.849145, 6.037774]]}}], "run_times": ["r²SCAN equation of state in the DFT code (1 atoms): 7 s on 16 vCPUs (AMD EPYC).", "vibrations with the learned potential PET-OMat (108 atoms): 112 s on 16 vCPUs (AMD EPYC).", "search for sites, and vibrations, with the learned potential PET-OMat, 4 runs (88 to 108 atoms): 70 to 378 s each on 16 vCPUs (AMD EPYC, Intel Xeon).", "r²SCAN relaxation, 14 runs (88 to 108 atoms): 40 to 515 s each on 16 vCPUs (AMD EPYC, Intel Xeon).", "search for the boundary's structure with the learned potential PET-OMat, 3 runs (88 to 100 atoms): 59 to 96 s each on 16 vCPUs (AMD EPYC)."]}